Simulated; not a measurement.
{"material": "B in Ru at 750 K", "family": "solutes at the grain boundaries of liners, plugs and other chip metals", "design": {"metal": "Ru", "solute": "B", "kelvin": 750}, "subject": "A solute's segregation to high-angle grain boundaries of a metal", "method": "The DFT code: r²SCAN with PAW at 420 eV and Gaussian smearing of 0.2 eV, extrapolated to none, with spin where the host is Co, and a starting spin on solutes that may keep one. One solute lies in a crystal of 96 to 128 atoms, or at one of three high-angle boundaries in a periodic bicrystal of 80 to 112. The learned potential PET-OMat (or PET-MAD, for Ti, and for O and F in Co, Mo and W) picks up to four sites at each, and DFT relaxes them. The boundaries' widths, the harmonic vibrations and the thermal expansion come from such a potential. White and Coghlan's isotherm combines the sites. Each energy is corrected, from DFT's stress, for the strain that the cell would release if the grain could swell or the boundary widen. The boundary's stiffness is the potential's.", "check_against_measurements": {"summary": "No usable free energy of one solute was found measured in any of these metals, so the checks are on others. On fourteen pairs in Cu, Ni, Al, Pt and Nb, the change between two solutes was 0.28 eV off, against 0.46 for predicting no change, and on ten in Fe it was 0.55 against 0.35, mostly since P and S were 1.1 and 0.7 eV too strong, with nearly every large change in the right direction. The measured values were about 0.6 of ours, so the error grows with the strength. Four pairs in hcp metals were checked, which is too few for a verdict. Ca and Y in Mg (−0.37 and −0.25 eV) were near the −0.32 and −0.27 that we derived from single boundaries' profiles (Mouhib 2024, whose own value from the peak is about −0.16, and Robson 2016). Co and Cr in Zr were too strong by 1.2 and 0.5 eV, against tracer diffusion's −0.07 and 0 (Corvalán Moya 2007), and the cause is unchecked. In an as-grown Ru film, which needn't be at equilibrium, one impurity that segregates in our calculation wasn't enriched at the boundaries (Wang and co-workers). Nothing checks the deepest site or the added volume, and the clean boundaries' energies, which the reports print, failed a check against hot metals, by threefold in W and Mo.", "properties": {"free energy of segregation to the boundaries": {"bar": "unchecked", "least_change_taken_as_resolved": "0.7 eV"}}, "failed": {"a clean boundary's energy": "an error in a change of 0.60 in the logarithm, against a bar of 0.30 and 0.50 for predicting no change"}}, "limits": "Three ordered boundaries stand for a polycrystal's. The sites fill independently, so solutes neither attract nor repel one another, beyond their own images 5 to 10 Å away. Whether the solute would dissolve or precipitate isn't tested. A site is set aside if the boundary rebuilds around it and stays so without the solute. In the small cell one grain can slide about 1 Å towards a solute. Such sites are kept, and their number is rough. A solute with no preference comes out near −0.05 eV, since the sites that are counted can make several monolayers. The boundaries in Ti, hcp Co and Au include twins or other boundaries of low energy, since some that are more general rebuild in the potential. r²SCAN in the DFT code gives hcp Co a fault of −75 mJ/m², against a measured 27 (Korner 1983), and magnetises Pd, which is held nonmagnetic here. The causes are unchecked. A solute with spin starts from one state in each cell, and no lower one is sought. In test cells of non-magnetic metals, of which only Cu's had a grain boundary, other starts lowered none by more than 0.13 eV, except Co in Au (0.7 eV). At the twist boundaries of Ti and hcp Co, the k-mesh lacks some of the cell's symmetry along its long axis, which the DFT code may warn of. The effect wasn't measured.", "values": [{"property": "volume that one dissolved atom adds", "value": 8.719, "unit": "Å³"}, {"property": "free energy of segregation to the boundaries", "value": -1.577, "unit": "eV"}, {"property": "segregation energy at the deepest site that was calculated", "value": -2.111, "unit": "eV"}], "free_energy_of_segregation_eV_by_kelvin": {"400": -1.628, "500": -1.612, "600": -1.597, "700": -1.583, "800": -1.571, "900": -1.56}, "report": "Ru is hcp here, with a = 2.704 Å, c = 4.262 Å and a bulk modulus of 339 GPa.\nIn the grain, B (interstitial, 6 neighbours at 2.02 Å and the next at 3.33) changes the volume by +8.72 Å³, or +65% of one Ru atom's. The learned potential PET-OMat relaxed that cell, and r²SCAN relaxed it further.\nThe energy to move one B from the grain to each site, without vibrations, so that a negative one attracts it. The learned potential PET-OMat picked and first relaxed these sites, and r²SCAN in the DFT code relaxed them further wherever its forces asked for that. A site's number names a place in that clean boundary, and is the same for every solute in this metal. Its count can take in other sites that are nearly alike.\n  Σ7(21-30) tilt, clean 1.90 J/m² at 0 K:\n    -2.11 eV, counted as 6.6 sites/nm² (interstitial, 8 neighbours at 2.07–2.49 Å and the next at 3.20)\n    -1.67 eV, counted as 6.6 sites/nm² (interstitial, 7 neighbours at 2.08–2.43 Å and the next at 2.84)\n  (11-22) twin, clean 0.77 J/m² at 0 K:\n    -1.55 eV, counted as 8.5 sites/nm² (interstitial, 6 neighbours at 2.08–2.12 Å and the next at 2.59)\n  Σ7(0001) twist, clean 1.19 J/m² at 0 K:\n    -1.87 eV, counted as 2.3 sites/nm² (interstitial, 6 neighbours at 2.07–2.08 Å and the next at 3.29)\nTo the three boundaries together, at 750 K and a quarter of a monolayer, the free energy of segregation is -1.58 eV. It would be -1.63 without the vibrations and thermal expansion, which are the learned potential's, on the structures that it relaxed.", "cells": [{"cell": "clean grain", "k_mesh": [5, 5, 5], "energy_eV": -565507.420461315, "stress_GPa": [[-0.1759, 0.0, -0.0], [0.0, -0.1759, -0.0], [-0.0, -0.0, -0.1115]], "total_site_moment_bohr_magnetons": 0.0, "start_made_by": "the ideal lattice", "start_angstrom": {"symbols": ["Ru", "Ru", "Ru", "Ru", "Ru", "Ru", "Ru", "Ru", "Ru", "Ru", "Ru", "Ru", "Ru", "Ru", "Ru", "Ru", "Ru", "Ru", "Ru", "Ru", "Ru", "Ru", "Ru", "Ru", "Ru", "Ru", "Ru", "Ru", "Ru", "Ru", "Ru", "Ru", "Ru", "Ru", "Ru", "Ru", "Ru", "Ru", "Ru", "Ru", "Ru", "Ru", "Ru", "Ru", "Ru", "Ru", "Ru", "Ru", "Ru", "Ru", "Ru", "Ru", "Ru", "Ru", "Ru", "Ru", "Ru", "Ru", "Ru", "Ru", "Ru", "Ru", "Ru", "Ru", "Ru", "Ru", "Ru", "Ru", "Ru", "Ru", "Ru", "Ru", "Ru", "Ru", "Ru", "Ru", "Ru", "Ru", "Ru", "Ru", "Ru", "Ru", "Ru", "Ru", "Ru", "Ru", "Ru", "Ru", "Ru", "Ru", "Ru", "Ru", "Ru", "Ru", "Ru", "Ru"], "cell": [[10.8148, 0.0, 0.0], [-5.4074, 9.365892, 0.0], [0.0, 0.0, 12.7848]], "positions": [[0.0, 0.0, 0.0], [0.0, 1.560982, 2.1308], [0.0, 0.0, 4.2616], [0.0, 1.560982, 6.3924], [0.0, 0.0, 8.5232], [0.0, 1.560982, 10.654], [-1.35185, 2.341473, 0.0], [-1.35185, 3.902455, 2.1308], [-1.35185, 2.341473, 4.2616], [-1.35185, 3.902455, 6.3924], [-1.35185, 2.341473, 8.5232], [-1.35185, 3.902455, 10.654], [-2.7037, 4.682946, 0.0], [-2.7037, 6.243928, 2.1308], [-2.7037, 4.682946, 4.2616], [-2.7037, 6.243928, 6.3924], [-2.7037, 4.682946, 8.5232], [-2.7037, 6.243928, 10.654], [-4.05555, 7.024419, 0.0], [-4.05555, 8.585401, 2.1308], [-4.05555, 7.024419, 4.2616], [-4.05555, 8.585401, 6.3924], [-4.05555, 7.024419, 8.5232], [-4.05555, 8.585401, 10.654], [2.7037, 0.0, 0.0], [2.7037, 1.560982, 2.1308], [2.7037, 0.0, 4.2616], [2.7037, 1.560982, 6.3924], [2.7037, 0.0, 8.5232], [2.7037, 1.560982, 10.654], [1.35185, 2.341473, 0.0], [1.35185, 3.902455, 2.1308], [1.35185, 2.341473, 4.2616], [1.35185, 3.902455, 6.3924], [1.35185, 2.341473, 8.5232], [1.35185, 3.902455, 10.654], [0.0, 4.682946, 0.0], [0.0, 6.243928, 2.1308], [0.0, 4.682946, 4.2616], [0.0, 6.243928, 6.3924], [0.0, 4.682946, 8.5232], [0.0, 6.243928, 10.654], [-1.35185, 7.024419, 0.0], [-1.35185, 8.585401, 2.1308], [-1.35185, 7.024419, 4.2616], [-1.35185, 8.585401, 6.3924], [-1.35185, 7.024419, 8.5232], [-1.35185, 8.585401, 10.654], [5.4074, 0.0, 0.0], [5.4074, 1.560982, 2.1308], [5.4074, 0.0, 4.2616], [5.4074, 1.560982, 6.3924], [5.4074, 0.0, 8.5232], [5.4074, 1.560982, 10.654], [4.05555, 2.341473, 0.0], [4.05555, 3.902455, 2.1308], [4.05555, 2.341473, 4.2616], [4.05555, 3.902455, 6.3924], [4.05555, 2.341473, 8.5232], [4.05555, 3.902455, 10.654], [2.7037, 4.682946, 0.0], [2.7037, 6.243928, 2.1308], [2.7037, 4.682946, 4.2616], [2.7037, 6.243928, 6.3924], [2.7037, 4.682946, 8.5232], [2.7037, 6.243928, 10.654], [1.35185, 7.024419, 0.0], [1.35185, 8.585401, 2.1308], [1.35185, 7.024419, 4.2616], [1.35185, 8.585401, 6.3924], [1.35185, 7.024419, 8.5232], [1.35185, 8.585401, 10.654], [8.1111, 0.0, 0.0], [8.1111, 1.560982, 2.1308], [8.1111, 0.0, 4.2616], [8.1111, 1.560982, 6.3924], [8.1111, 0.0, 8.5232], [8.1111, 1.560982, 10.654], [6.75925, 2.341473, 0.0], [6.75925, 3.902455, 2.1308], [6.75925, 2.341473, 4.2616], [6.75925, 3.902455, 6.3924], [6.75925, 2.341473, 8.5232], [6.75925, 3.902455, 10.654], [5.4074, 4.682946, 0.0], [5.4074, 6.243928, 2.1308], [5.4074, 4.682946, 4.2616], [5.4074, 6.243928, 6.3924], [5.4074, 4.682946, 8.5232], [5.4074, 6.243928, 10.654], [4.05555, 7.024419, 0.0], [4.05555, 8.585401, 2.1308], [4.05555, 7.024419, 4.2616], [4.05555, 8.585401, 6.3924], [4.05555, 7.024419, 8.5232], [4.05555, 8.585401, 10.654]]}, "relaxed_by_dft_angstrom": {"symbols": ["Ru", "Ru", "Ru", "Ru", "Ru", "Ru", "Ru", "Ru", "Ru", "Ru", "Ru", "Ru", "Ru", "Ru", "Ru", "Ru", "Ru", "Ru", "Ru", "Ru", "Ru", "Ru", "Ru", "Ru", "Ru", "Ru", "Ru", "Ru", "Ru", "Ru", "Ru", "Ru", "Ru", "Ru", "Ru", "Ru", "Ru", "Ru", "Ru", "Ru", "Ru", "Ru", "Ru", "Ru", "Ru", "Ru", "Ru", "Ru", "Ru", "Ru", "Ru", "Ru", "Ru", "Ru", "Ru", "Ru", "Ru", "Ru", "Ru", "Ru", "Ru", "Ru", "Ru", "Ru", "Ru", "Ru", "Ru", "Ru", "Ru", "Ru", "Ru", "Ru", "Ru", "Ru", "Ru", "Ru", "Ru", "Ru", "Ru", "Ru", "Ru", "Ru", "Ru", "Ru", "Ru", "Ru", "Ru", "Ru", "Ru", "Ru", "Ru", "Ru", "Ru", "Ru", "Ru", "Ru"], "cell": [[10.8148, 0.0, 0.0], [-5.4074, 9.365892, 0.0], [0.0, 0.0, 12.7848]], "positions": [[-0.0, -0.0, -0.0], [0.0, 1.560982, 2.1308], [-0.0, -0.0, 4.2616], [0.0, 1.560982, 6.3924], [-0.0, -0.0, 8.5232], [0.0, 1.560982, 10.654], [-1.35185, 2.341473, -0.0], [-1.35185, 3.902455, 2.1308], [-1.35185, 2.341473, 4.2616], [-1.35185, 3.902455, 6.3924], [-1.35185, 2.341473, 8.5232], [-1.35185, 3.902455, 10.654], [-2.7037, 4.682946, -0.0], [-2.7037, 6.243928, 2.1308], [-2.7037, 4.682946, 4.2616], [-2.7037, 6.243928, 6.3924], [-2.7037, 4.682946, 8.5232], [-2.7037, 6.243928, 10.654], [-4.05555, 7.024419, -0.0], [-4.05555, 8.585401, 2.1308], [-4.05555, 7.024419, 4.2616], [-4.05555, 8.585401, 6.3924], [-4.05555, 7.024419, 8.5232], [-4.05555, 8.585401, 10.654], [2.7037, -0.0, -0.0], [2.7037, 1.560982, 2.1308], [2.7037, -0.0, 4.2616], [2.7037, 1.560982, 6.3924], [2.7037, -0.0, 8.5232], [2.7037, 1.560982, 10.654], [1.35185, 2.341473, -0.0], [1.35185, 3.902455, 2.1308], [1.35185, 2.341473, 4.2616], [1.35185, 3.902455, 6.3924], [1.35185, 2.341473, 8.5232], [1.35185, 3.902455, 10.654], [-0.0, 4.682946, -0.0], [0.0, 6.243928, 2.1308], [-0.0, 4.682946, 4.2616], [0.0, 6.243928, 6.3924], [-0.0, 4.682946, 8.5232], [0.0, 6.243928, 10.654], [-1.35185, 7.024419, -0.0], [-1.35185, 8.585401, 2.1308], [-1.35185, 7.024419, 4.2616], [-1.35185, 8.585401, 6.3924], [-1.35185, 7.024419, 8.5232], [-1.35185, 8.585401, 10.654], [5.4074, -0.0, -0.0], [5.4074, 1.560982, 2.1308], [5.4074, -0.0, 4.2616], [5.4074, 1.560982, 6.3924], [5.4074, -0.0, 8.5232], [5.4074, 1.560982, 10.654], [4.05555, 2.341473, -0.0], [4.05555, 3.902455, 2.1308], [4.05555, 2.341473, 4.2616], [4.05555, 3.902455, 6.3924], [4.05555, 2.341473, 8.5232], [4.05555, 3.902455, 10.654], [2.7037, 4.682946, -0.0], [2.7037, 6.243928, 2.1308], [2.7037, 4.682946, 4.2616], [2.7037, 6.243928, 6.3924], [2.7037, 4.682946, 8.5232], [2.7037, 6.243928, 10.654], [1.35185, 7.024419, -0.0], [1.35185, 8.585401, 2.1308], [1.35185, 7.024419, 4.2616], [1.35185, 8.585401, 6.3924], [1.35185, 7.024419, 8.5232], [1.35185, 8.585401, 10.654], [8.1111, -0.0, -0.0], [8.1111, 1.560982, 2.1308], [8.1111, -0.0, 4.2616], [8.1111, 1.560982, 6.3924], [8.1111, -0.0, 8.5232], [8.1111, 1.560982, 10.654], [6.75925, 2.341473, -0.0], [6.75925, 3.902455, 2.1308], [6.75925, 2.341473, 4.2616], [6.75925, 3.902455, 6.3924], [6.75925, 2.341473, 8.5232], [6.75925, 3.902455, 10.654], [5.4074, 4.682946, -0.0], [5.4074, 6.243928, 2.1308], [5.4074, 4.682946, 4.2616], [5.4074, 6.243928, 6.3924], [5.4074, 4.682946, 8.5232], [5.4074, 6.243928, 10.654], [4.05555, 7.024419, -0.0], [4.05555, 8.585401, 2.1308], [4.05555, 7.024419, 4.2616], [4.05555, 8.585401, 6.3924], [4.05555, 7.024419, 8.5232], [4.05555, 8.585401, 10.654]]}}, {"cell": "grain with one B", "site": "interstitial, 6 neighbours at 2.02 Å and the next at 3.33", "energy_from_the_grain_eV": 0.0, "k_mesh": [5, 5, 5], "energy_eV": -565662.9028778742, "stress_GPa": [[-2.3588, -0.0, -0.0], [-0.0, -2.3588, -0.0], [-0.0, -0.0, -2.5912]], "total_site_moment_bohr_magnetons": 0.0, "start_made_by": "relaxation in the learned potential PET-OMat", "start_angstrom": {"symbols": ["Ru", "Ru", "Ru", "Ru", "Ru", "Ru", "Ru", "Ru", "Ru", "Ru", "Ru", "Ru", "Ru", "Ru", "Ru", "Ru", "Ru", "Ru", "Ru", "Ru", "Ru", "Ru", "Ru", "Ru", "Ru", "Ru", "Ru", "Ru", "Ru", "Ru", "Ru", "Ru", "Ru", "Ru", "Ru", "Ru", "Ru", "Ru", "Ru", "Ru", "Ru", "Ru", "Ru", "Ru", "Ru", "Ru", "Ru", "Ru", "Ru", "Ru", "Ru", "Ru", "Ru", "Ru", "Ru", "Ru", "Ru", "Ru", "Ru", "Ru", "Ru", "Ru", "Ru", "Ru", "Ru", "Ru", "Ru", "Ru", "Ru", "Ru", "Ru", "Ru", "Ru", "Ru", "Ru", "Ru", "Ru", "Ru", "Ru", "Ru", "Ru", "Ru", "Ru", "Ru", "Ru", "Ru", "Ru", "Ru", "Ru", "Ru", "Ru", "Ru", "Ru", "Ru", "Ru", "Ru", "B"], "cell": [[10.8148, 0.0, 0.0], [-5.4074, 9.365892, 0.0], [0.0, 0.0, 12.7848]], "positions": [[-0.095554, -0.051552, -0.046456], [-0.095554, 1.620313, 2.186768], [-0.00799, -0.000997, 4.281265], [3.5e-05, 1.565125, 6.400523], [3.5e-05, 0.003636, 8.524589], [-0.00799, 1.569758, 10.643847], [-1.373542, 2.35816, -0.011955], [-1.353382, 3.904324, 2.138312], [-1.365779, 2.353678, 4.301745], [-1.353012, 3.910496, 6.403368], [-1.353129, 2.346375, 8.528043], [-1.353913, 3.908863, 10.652287], [-2.69958, 4.688941, 0.004669], [-2.705979, 6.247091, 2.138312], [-2.703324, 4.686779, 4.272271], [-2.700449, 6.244325, 6.403368], [-2.704664, 4.686005, 8.527865], [-2.702314, 6.244361, 10.652287], [-4.055076, 7.002713, -0.011955], [-4.055076, 8.478407, 2.186768], [-4.055076, 7.011677, 4.301745], [-4.055076, 8.588784, 6.400523], [-4.055076, 7.026284, 8.528043], [-4.055076, 8.579517, 10.643847], [2.800202, -0.051552, -0.046456], [2.800202, 1.620313, 2.186768], [2.712638, -0.000997, 4.281265], [2.704613, 1.565125, 6.400523], [2.704613, 0.003636, 8.524589], [2.712638, 1.569758, 10.643847], [1.352324, 2.456246, -0.046456], [1.352324, 3.93194, 2.152267], [1.352324, 2.355136, 4.281265], [1.352324, 3.908369, 6.397069], [1.352324, 2.34587, 8.524589], [1.352324, 3.922976, 10.623367], [0.003227, 4.687562, 0.002], [-0.003172, 6.245712, 2.135643], [-0.000438, 4.690292, 4.272825], [0.001912, 6.248648, 6.397247], [-0.002303, 4.690329, 8.521743], [0.000572, 6.247874, 10.652841], [-1.34937, 7.030329, 0.002], [-1.32921, 8.576493, 2.152267], [-1.348839, 7.02579, 4.272825], [-1.349623, 8.588278, 6.397069], [-1.34974, 7.024157, 8.521743], [-1.336973, 8.580975, 10.623367], [5.407127, 0.001142, 0.002], [5.407127, 1.567619, 2.138312], [5.411323, 0.002951, 4.272825], [5.412288, 1.564213, 6.403368], [5.412288, 0.004548, 8.521743], [5.411323, 1.56581, 10.652287], [4.07819, 2.35816, -0.011955], [4.05803, 3.904324, 2.138312], [4.070427, 2.353678, 4.301745], [4.05766, 3.910496, 6.403368], [4.057777, 2.346375, 8.528043], [4.058561, 3.908863, 10.652287], [2.701421, 4.687562, 0.002], [2.70782, 6.245712, 2.135643], [2.705086, 4.690292, 4.272825], [2.702736, 6.248648, 6.397247], [2.706951, 4.690329, 8.521743], [2.704076, 6.247874, 10.652841], [1.352324, 7.028309, 0.001882], [1.352324, 8.593501, 2.135643], [1.352324, 7.028309, 4.266758], [1.352324, 8.58763, 6.397247], [1.352324, 7.028309, 8.524195], [1.352324, 8.589178, 10.652841], [8.112321, 0.001142, 0.002], [8.112321, 1.567619, 2.138312], [8.108125, 0.002951, 4.272825], [8.107161, 1.564213, 6.403368], [8.107161, 0.004548, 8.521743], [8.108125, 1.56581, 10.652287], [6.759724, 2.341152, 0.004669], [6.759724, 3.906345, 2.13843], [6.759724, 2.345476, 4.272271], [6.759724, 3.906345, 6.400917], [6.759724, 2.347023, 8.527865], [6.759724, 3.906345, 10.658354], [5.404228, 4.688941, 0.004669], [5.410627, 6.247091, 2.138312], [5.407972, 4.686779, 4.272271], [5.405097, 6.244325, 6.403368], [5.409312, 4.686005, 8.527865], [5.406962, 6.244361, 10.652287], [4.054018, 7.030329, 0.002], [4.033858, 8.576493, 2.152267], [4.053487, 7.02579, 4.272825], [4.054271, 8.588278, 6.397069], [4.054388, 7.024157, 8.521743], [4.041621, 8.580975, 10.623367], [1.352324, 0.784381, 1.070156]]}, "relaxed_by_dft_angstrom": {"symbols": ["Ru", "Ru", "Ru", "Ru", "Ru", "Ru", "Ru", "Ru", "Ru", "Ru", "Ru", "Ru", "Ru", "Ru", "Ru", "Ru", "Ru", "Ru", "Ru", "Ru", "Ru", "Ru", "Ru", "Ru", "Ru", "Ru", "Ru", "Ru", "Ru", "Ru", "Ru", "Ru", "Ru", "Ru", "Ru", "Ru", "Ru", "Ru", "Ru", "Ru", "Ru", "Ru", "Ru", "Ru", "Ru", "Ru", "Ru", "Ru", "Ru", "Ru", "Ru", "Ru", "Ru", "Ru", "Ru", "Ru", "Ru", "Ru", "Ru", "Ru", "Ru", "Ru", "Ru", "Ru", "Ru", "Ru", "Ru", "Ru", "Ru", "Ru", "Ru", "Ru", "Ru", "Ru", "Ru", "Ru", "Ru", "Ru", "Ru", "Ru", "Ru", "Ru", "Ru", "Ru", "Ru", "Ru", "Ru", "Ru", "Ru", "Ru", "Ru", "Ru", "Ru", "Ru", "Ru", "Ru", "B"], "cell": [[10.8148, 0.0, 0.0], [-5.4074, 9.365892, 0.0], [0.0, 0.0, 12.7848]], "positions": [[-0.094154, -0.050744, -0.06111], [-0.094154, 1.619505, 2.201422], [-0.010274, -0.002316, 4.285208], [-0.000264, 1.565298, 6.400316], [-0.000264, 0.003463, 8.524796], [-0.010274, 1.571077, 10.639903], [-1.373077, 2.357892, -0.008362], [-1.353542, 3.901555, 2.136489], [-1.369422, 2.355782, 4.306483], [-1.352966, 3.910575, 6.401773], [-1.354679, 2.347269, 8.526988], [-1.35375, 3.908668, 10.653525], [-2.701579, 4.687787, 0.003926], [-2.708457, 6.248337, 2.136489], [-2.702407, 4.687308, 4.270056], [-2.700357, 6.244325, 6.401773], [-2.704686, 4.685993, 8.528558], [-2.702401, 6.244599, 10.653525], [-4.055076, 7.00325, -0.008362], [-4.055076, 8.480024, 2.201422], [-4.055076, 7.00747, 4.306483], [-4.055076, 8.588438, 6.400316], [-4.055076, 7.024495, 8.526988], [-4.055076, 8.57688, 10.639903], [2.798802, -0.050744, -0.06111], [2.798802, 1.619505, 2.201422], [2.714922, -0.002316, 4.285208], [2.704913, 1.565298, 6.400316], [2.704913, 0.003463, 8.524796], [2.714922, 1.571077, 10.639903], [1.352324, 2.454629, -0.06111], [1.352324, 3.931403, 2.148674], [1.352324, 2.357773, 4.285208], [1.352324, 3.910158, 6.398124], [1.352324, 2.346215, 8.524796], [1.352324, 3.927183, 10.618629], [0.005705, 4.686316, 0.003823], [-0.001173, 6.246867, 2.136386], [-0.000351, 4.690054, 4.271587], [0.001934, 6.248661, 6.396553], [-0.002394, 4.690328, 8.523339], [-0.000345, 6.247345, 10.655056], [-1.34921, 7.033098, 0.003823], [-1.329675, 8.576761, 2.148674], [-1.349002, 7.025985, 4.271587], [-1.348073, 8.587384, 6.398124], [-1.349786, 7.024078, 8.523339], [-1.33333, 8.578871, 10.618629], [5.404809, -0.000381, 0.003823], [5.404809, 1.569142, 2.136489], [5.411074, 0.002995, 4.271587], [5.412333, 1.564133, 6.401773], [5.412333, 0.004628, 8.523339], [5.411074, 1.565766, 10.653525], [4.077725, 2.357892, -0.008362], [4.05819, 3.901555, 2.136489], [4.07407, 2.355782, 4.306483], [4.057614, 3.910575, 6.401773], [4.059327, 2.347269, 8.526988], [4.058398, 3.908668, 10.653525], [2.698943, 4.686316, 0.003823], [2.705821, 6.246867, 2.136386], [2.704999, 4.690054, 4.271587], [2.702714, 6.248661, 6.396553], [2.707043, 4.690328, 8.523339], [2.704993, 6.247345, 10.655056], [1.352324, 7.028309, 0.00247], [1.352324, 8.591193, 2.136386], [1.352324, 7.028309, 4.261912], [1.352324, 8.587605, 6.396553], [1.352324, 7.028309, 8.525968], [1.352324, 8.590236, 10.655056], [8.114639, -0.000381, 0.003823], [8.114639, 1.569142, 2.136489], [8.108374, 0.002995, 4.271587], [8.107116, 1.564133, 6.401773], [8.107116, 0.004628, 8.523339], [8.108374, 1.565766, 10.653525], [6.759724, 2.343461, 0.003926], [6.759724, 3.906345, 2.137842], [6.759724, 2.344417, 4.270056], [6.759724, 3.906345, 6.399144], [6.759724, 2.347048, 8.528558], [6.759724, 3.906345, 10.6632], [5.406227, 4.687787, 0.003926], [5.413105, 6.248337, 2.136489], [5.407055, 4.687308, 4.270056], [5.405006, 6.244325, 6.401773], [5.409334, 4.685993, 8.528558], [5.407049, 6.244599, 10.653525], [4.053858, 7.033098, 0.003823], [4.034323, 8.576761, 2.148674], [4.05365, 7.025985, 4.271587], [4.052721, 8.587384, 6.398124], [4.054434, 7.024078, 8.523339], [4.037978, 8.578871, 10.618629], [1.352324, 0.784381, 1.070156]]}}, {"cell": "clean Σ7(21-30) tilt boundary", "k_mesh": [4, 5, 2], "energy_eV": -518367.3519199305, "stress_GPa": [[-1.9468, 0.0, -0.1943], [0.0, -1.3993, 0.0], [-0.1943, 0.0, 0.2941]], "total_site_moment_bohr_magnetons": 0.0, "start_made_by": "relaxation in the learned potential PET-OMat", "start_angstrom": {"symbols": ["Ru", "Ru", "Ru", "Ru", "Ru", "Ru", "Ru", "Ru", "Ru", "Ru", "Ru", "Ru", "Ru", "Ru", "Ru", "Ru", "Ru", "Ru", "Ru", "Ru", "Ru", "Ru", "Ru", "Ru", "Ru", "Ru", "Ru", "Ru", "Ru", "Ru", "Ru", "Ru", "Ru", "Ru", "Ru", "Ru", "Ru", "Ru", "Ru", "Ru", "Ru", "Ru", "Ru", "Ru", "Ru", "Ru", "Ru", "Ru", "Ru", "Ru", "Ru", "Ru", "Ru", "Ru", "Ru", "Ru", "Ru", "Ru", "Ru", "Ru", "Ru", "Ru", "Ru", "Ru", "Ru", "Ru", "Ru", "Ru", "Ru", "Ru", "Ru", "Ru", "Ru", "Ru", "Ru", "Ru", "Ru", "Ru", "Ru", "Ru", "Ru", "Ru", "Ru", "Ru", "Ru", "Ru", "Ru", "Ru"], "cell": [[8.5232, 0.0, 0.0], [0.0, 7.153318, 0.0], [1.70464, 0.0, 19.963102]], "positions": [[2.776011, 2.467743, 15.39918], [4.81435, 0.773659, 15.719902], [2.808859, 4.809463, 16.422258], [4.910156, 3.308868, 16.615351], [2.728512, 0.270566, 17.133561], [4.891483, 5.930057, 17.470215], [2.756211, 2.788362, 18.078582], [4.881137, 1.284975, 18.338855], [2.767071, 5.379304, 18.95498], [4.892705, 3.832356, 19.229319], [2.755168, 0.773532, 19.828741], [3.191268, 6.391709, 0.158224], [1.053731, 3.332886, 0.757645], [3.179365, 1.785938, 1.031984], [1.065299, 5.880266, 1.648109], [3.190225, 4.376879, 1.908382], [1.054953, 1.235184, 2.516749], [3.217925, 6.894676, 2.853404], [1.03628, 3.856374, 3.371614], [3.137577, 2.355778, 3.564706], [1.132086, 6.391582, 4.267062], [3.170425, 4.697498, 4.587784], [1.891945, 6.044402, 14.569336], [4.115206, 4.350318, 14.248614], [1.859097, 1.232805, 13.546257], [4.0194, 6.885527, 13.353165], [1.939445, 3.847225, 12.834955], [4.038073, 2.353398, 12.4983], [1.911745, 6.365021, 11.889934], [4.048419, 4.861634, 11.62966], [1.900885, 1.802645, 11.013536], [4.036851, 0.255697, 10.739197], [1.912788, 4.350191, 10.139775], [4.033648, 2.81505, 9.847189], [1.909585, 6.909545, 9.247768], [4.045551, 5.362597, 8.973429], [1.898017, 2.303607, 8.357304], [4.034691, 0.800221, 8.097031], [1.908363, 4.811843, 7.488664], [4.006992, 3.318017, 7.15201], [1.927036, 0.279715, 6.6338], [4.087339, 5.932437, 6.440707], [1.83123, 2.814923, 5.738351], [4.054491, 1.120839, 5.417629], [7.037611, 2.467743, 15.39918], [9.07595, 0.773659, 15.719902], [7.070459, 4.809463, 16.422258], [9.171756, 3.308868, 16.615351], [6.990112, 0.270566, 17.133561], [9.153083, 5.930057, 17.470215], [7.017811, 2.788362, 18.078582], [9.142737, 1.284975, 18.338855], [7.028671, 5.379304, 18.95498], [9.154305, 3.832356, 19.229319], [7.016768, 0.773532, 19.828741], [7.452868, 6.391709, 0.158224], [5.315331, 3.332886, 0.757645], [7.440965, 1.785938, 1.031984], [5.326899, 5.880266, 1.648109], [7.451825, 4.376879, 1.908382], [5.316553, 1.235184, 2.516749], [7.479525, 6.894676, 2.853404], [5.29788, 3.856374, 3.371614], [7.399177, 2.355778, 3.564706], [5.393686, 6.391582, 4.267062], [7.432025, 4.697498, 4.587784], [6.153545, 6.044402, 14.569336], [8.376806, 4.350318, 14.248614], [6.120697, 1.232805, 13.546257], [8.281, 6.885527, 13.353165], [6.201045, 3.847225, 12.834955], [8.299673, 2.353398, 12.4983], [6.173345, 6.365021, 11.889934], [8.310019, 4.861634, 11.62966], [6.162485, 1.802645, 11.013536], [8.298451, 0.255697, 10.739197], [6.174388, 4.350191, 10.139775], [8.295248, 2.81505, 9.847189], [6.171185, 6.909545, 9.247768], [8.307151, 5.362597, 8.973429], [6.159617, 2.303607, 8.357304], [8.296291, 0.800221, 8.097031], [6.169963, 4.811843, 7.488664], [8.268592, 3.318017, 7.15201], [6.188636, 0.279715, 6.6338], [8.348939, 5.932437, 6.440707], [6.09283, 2.814923, 5.738351], [8.316091, 1.120839, 5.417629]]}, "relaxed_by_dft_angstrom": {"symbols": ["Ru", "Ru", "Ru", "Ru", "Ru", "Ru", "Ru", "Ru", "Ru", "Ru", "Ru", "Ru", "Ru", "Ru", "Ru", "Ru", "Ru", "Ru", "Ru", "Ru", "Ru", "Ru", "Ru", "Ru", "Ru", "Ru", "Ru", "Ru", "Ru", "Ru", "Ru", "Ru", "Ru", "Ru", "Ru", "Ru", "Ru", "Ru", "Ru", "Ru", "Ru", "Ru", "Ru", "Ru", "Ru", "Ru", "Ru", "Ru", "Ru", "Ru", "Ru", "Ru", "Ru", "Ru", "Ru", "Ru", "Ru", "Ru", "Ru", "Ru", "Ru", "Ru", "Ru", "Ru", "Ru", "Ru", "Ru", "Ru", "Ru", "Ru", "Ru", "Ru", "Ru", "Ru", "Ru", "Ru", "Ru", "Ru", "Ru", "Ru", "Ru", "Ru", "Ru", "Ru", "Ru", "Ru", "Ru", "Ru"], "cell": [[8.5232, 0.0, 0.0], [0.0, 7.153318, 0.0], [1.70464, 0.0, 19.963102]], "positions": [[2.792939, 2.470579, 15.385663], [4.820038, 0.774963, 15.722525], [2.79721, 4.809615, 16.422747], [4.915034, 3.316141, 16.624051], [2.727698, 0.266132, 17.116726], [4.895806, 5.927528, 17.459346], [2.752251, 2.7919, 18.072593], [4.882865, 1.288611, 18.333454], [2.772863, 5.387952, 18.953972], [4.893718, 3.840813, 19.221853], [2.755332, 0.76991, 19.826138], [3.191104, 6.395331, 0.160826], [1.052719, 3.324428, 0.765111], [3.173573, 1.777289, 1.032992], [1.063571, 5.87663, 1.65351], [3.194185, 4.373341, 1.914371], [1.05063, 1.237713, 2.527618], [3.218738, 6.89911, 2.870238], [1.031402, 3.849101, 3.362913], [3.149226, 2.355627, 3.564217], [1.126398, 6.390279, 4.264439], [3.153497, 4.694662, 4.601301], [1.875017, 6.047238, 14.582852], [4.109518, 4.351622, 14.24599], [1.870746, 1.232956, 13.545768], [4.014522, 6.8928, 13.344464], [1.940258, 3.842791, 12.851789], [4.03375, 2.350869, 12.509169], [1.915705, 6.368559, 11.895922], [4.046691, 4.86527, 11.635061], [1.895093, 1.811293, 11.014543], [4.035839, 0.264154, 10.746662], [1.912624, 4.346569, 10.142377], [4.033812, 2.818672, 9.844587], [1.910598, 6.901087, 9.240302], [4.051343, 5.353948, 8.972421], [1.899745, 2.299971, 8.351903], [4.030731, 0.796682, 8.091042], [1.912686, 4.814372, 7.477795], [4.006178, 3.322451, 7.135175], [1.931914, 0.272442, 6.6425], [4.07569, 5.932286, 6.441196], [1.836918, 2.81362, 5.740974], [4.071419, 1.118003, 5.404112], [7.054539, 2.470579, 15.385663], [9.081638, 0.774963, 15.722525], [7.05881, 4.809615, 16.422747], [9.176634, 3.316141, 16.624051], [6.989298, 0.266132, 17.116726], [9.157406, 5.927528, 17.459346], [7.013851, 2.7919, 18.072593], [9.144465, 1.288611, 18.333454], [7.034463, 5.387952, 18.953972], [9.155318, 3.840813, 19.221853], [7.016932, 0.76991, 19.826138], [7.452704, 6.395331, 0.160826], [5.314319, 3.324428, 0.765111], [7.435173, 1.777289, 1.032992], [5.325171, 5.87663, 1.65351], [7.455785, 4.373341, 1.914371], [5.31223, 1.237713, 2.527618], [7.480338, 6.89911, 2.870238], [5.293002, 3.849101, 3.362913], [7.410826, 2.355627, 3.564217], [5.387998, 6.390279, 4.264439], [7.415097, 4.694662, 4.601301], [6.136617, 6.047238, 14.582852], [8.371118, 4.351622, 14.24599], [6.132346, 1.232956, 13.545768], [8.276122, 6.8928, 13.344464], [6.201858, 3.842791, 12.851789], [8.29535, 2.350869, 12.509169], [6.177305, 6.368559, 11.895922], [8.308291, 4.86527, 11.635061], [6.156693, 1.811293, 11.014543], [8.297439, 0.264154, 10.746662], [6.174224, 4.346569, 10.142377], [8.295412, 2.818672, 9.844587], [6.172198, 6.901087, 9.240302], [8.312943, 5.353948, 8.972421], [6.161345, 2.299971, 8.351903], [8.292331, 0.796682, 8.091042], [6.174286, 4.814372, 7.477795], [8.267778, 3.322451, 7.135175], [6.193514, 0.272442, 6.6425], [8.33729, 5.932286, 6.441196], [6.098518, 2.81362, 5.740974], [8.333019, 1.118003, 5.404112]]}}, {"cell": "Σ7(21-30) tilt boundary with one B", "site": "interstitial, 8 neighbours at 2.07–2.49 Å and the next at 3.20", "energy_from_the_grain_eV": -2.111, "k_mesh": [4, 5, 2], "energy_eV": -518524.98720111983, "stress_GPa": [[-2.9569, 0.2215, -0.0891], [0.2215, -2.5111, -0.0371], [-0.0891, -0.0371, -1.1734]], "total_site_moment_bohr_magnetons": 0.0, "start_made_by": "relaxation in the learned potential PET-OMat", "start_angstrom": {"symbols": ["Ru", "Ru", "Ru", "Ru", "Ru", "Ru", "Ru", "Ru", "Ru", "Ru", "Ru", "Ru", "Ru", "Ru", "Ru", "Ru", "Ru", "Ru", "Ru", "Ru", "Ru", "Ru", "Ru", "Ru", "Ru", "Ru", "Ru", "Ru", "Ru", "Ru", "Ru", "Ru", "Ru", "Ru", "Ru", "Ru", "Ru", "Ru", "Ru", "Ru", "Ru", "Ru", "Ru", "Ru", "Ru", "Ru", "Ru", "Ru", "Ru", "Ru", "Ru", "Ru", "Ru", "Ru", "Ru", "Ru", "Ru", "Ru", "Ru", "Ru", "Ru", "Ru", "Ru", "Ru", "Ru", "Ru", "Ru", "Ru", "Ru", "Ru", "Ru", "Ru", "Ru", "Ru", "Ru", "Ru", "Ru", "Ru", "Ru", "Ru", "Ru", "Ru", "Ru", "Ru", "Ru", "Ru", "Ru", "Ru", "B"], "cell": [[8.5232, 0.0, 0.0], [0.0, 7.153318, 0.0], [1.70464, 0.0, 19.963102]], "positions": [[2.808124, 2.488382, 15.389754], [4.830844, 0.79602, 15.729285], [2.811074, 4.824485, 16.429957], [4.928708, 3.332918, 16.627733], [2.739043, 0.283399, 17.118331], [4.908769, 5.945413, 17.461087], [2.763988, 2.8082, 18.072893], [4.895102, 1.305476, 18.335041], [2.784002, 5.407837, 18.954755], [4.906374, 3.859981, 19.218535], [2.767494, 0.787137, 19.826577], [3.200206, 6.412944, 0.163437], [1.062712, 3.339745, 0.749742], [3.188092, 1.799233, 1.026388], [1.073951, 5.893081, 1.656648], [3.205185, 4.386239, 1.905874], [1.063584, 1.280287, 2.5104], [3.221703, 6.9216, 2.872751], [1.048363, 3.844267, 3.349241], [3.181767, 2.37163, 3.564899], [1.11578, 6.435977, 4.274128], [3.189091, 4.744488, 4.577607], [1.883512, 6.065101, 14.598553], [4.121258, 4.371123, 14.259416], [1.881137, 1.246608, 13.558844], [4.024997, 6.908396, 13.361325], [1.952135, 3.856446, 12.870426], [4.045771, 2.365089, 12.530911], [1.927907, 6.381571, 11.916725], [4.059905, 4.878642, 11.655719], [1.906826, 1.825629, 11.036319], [4.047201, 0.277876, 10.766501], [1.923864, 4.356585, 10.172574], [4.047194, 2.830036, 9.866758], [1.922754, 6.907777, 9.259007], [4.060658, 5.36445, 8.992893], [1.913427, 2.302672, 8.379743], [4.046261, 0.806675, 8.11553], [1.935255, 4.815351, 7.509952], [4.037451, 3.327117, 7.176015], [1.946611, 0.272082, 6.680835], [4.09658, 5.938798, 6.458211], [1.917019, 2.754609, 5.763517], [4.092828, 1.117539, 5.413376], [7.069061, 2.488693, 15.390868], [9.092178, 0.796085, 15.729718], [7.072165, 4.824445, 16.430378], [9.190486, 3.332444, 16.627571], [7.000824, 0.283011, 17.118756], [9.170386, 5.945226, 17.460252], [7.026032, 2.807159, 18.07234], [9.155627, 1.304813, 18.336519], [7.046187, 5.406143, 18.955566], [9.166848, 3.860017, 19.217293], [7.027644, 0.783681, 19.825821], [7.464939, 6.410932, 0.16421], [5.327146, 3.342212, 0.756673], [7.44273, 1.796334, 1.026802], [5.335485, 5.891106, 1.651095], [7.468694, 4.384663, 1.912454], [5.323645, 1.251622, 2.523632], [7.487302, 6.922565, 2.862638], [5.309372, 3.851278, 3.346896], [7.417835, 2.361863, 3.56588], [5.388503, 6.402545, 4.266387], [7.400668, 4.709765, 4.571366], [6.145493, 6.065314, 14.598345], [8.383876, 4.371028, 14.260638], [6.143894, 1.247347, 13.557799], [8.28567, 6.908798, 13.361209], [6.213417, 3.857315, 12.872625], [8.306253, 2.366966, 12.529709], [6.188188, 6.383853, 11.913997], [8.318994, 4.880286, 11.657883], [6.169548, 1.82762, 11.032571], [8.309583, 0.278957, 10.766672], [6.184939, 4.36323, 10.16555], [8.309115, 2.841395, 9.867101], [6.183711, 6.917225, 9.260905], [8.323967, 5.37032, 9.004672], [6.179862, 2.320441, 8.372158], [8.30293, 0.827754, 8.120207], [6.183456, 4.832082, 7.510389], [8.27771, 3.340377, 7.141518], [6.188246, 0.30022, 6.661539], [8.311429, 5.985895, 6.498031], [6.097795, 2.831926, 5.749297], [8.331708, 1.148318, 5.435993], [1.018576, 4.59853, 5.434437]]}, "relaxed_by_dft_angstrom": {"symbols": ["Ru", "Ru", "Ru", "Ru", "Ru", "Ru", "Ru", "Ru", "Ru", "Ru", "Ru", "Ru", "Ru", "Ru", "Ru", "Ru", "Ru", "Ru", "Ru", "Ru", "Ru", "Ru", "Ru", "Ru", "Ru", "Ru", "Ru", "Ru", "Ru", "Ru", "Ru", "Ru", "Ru", "Ru", "Ru", "Ru", "Ru", "Ru", "Ru", "Ru", "Ru", "Ru", "Ru", "Ru", "Ru", "Ru", "Ru", "Ru", "Ru", "Ru", "Ru", "Ru", "Ru", "Ru", "Ru", "Ru", "Ru", "Ru", "Ru", "Ru", "Ru", "Ru", "Ru", "Ru", "Ru", "Ru", "Ru", "Ru", "Ru", "Ru", "Ru", "Ru", "Ru", "Ru", "Ru", "Ru", "Ru", "Ru", "Ru", "Ru", "Ru", "Ru", "Ru", "Ru", "Ru", "Ru", "Ru", "Ru", "B"], "cell": [[8.5232, 0.0, 0.0], [0.0, 7.153318, 0.0], [1.70464, 0.0, 19.963102]], "positions": [[2.808334, 2.486078, 15.390567], [4.832888, 0.795202, 15.729651], [2.814669, 4.82272, 16.431106], [4.930163, 3.328545, 16.624528], [2.74175, 0.280257, 17.114604], [4.911679, 5.943509, 17.45651], [2.768094, 2.806218, 18.074441], [4.899638, 1.301489, 18.332358], [2.789827, 5.406126, 18.952525], [4.91105, 3.855544, 19.215801], [2.772452, 0.782046, 19.825767], [3.206878, 6.40812, 0.160507], [1.069995, 3.336116, 0.742774], [3.190956, 1.795162, 1.021787], [1.082477, 5.893579, 1.651763], [3.209348, 4.378576, 1.901906], [1.06689, 1.272327, 2.491541], [3.231989, 6.916885, 2.862799], [1.054208, 3.853136, 3.36806], [3.175527, 2.360065, 3.555522], [1.130404, 6.430202, 4.270772], [3.221207, 4.734925, 4.569651], [1.88529, 6.064604, 14.598028], [4.119235, 4.374728, 14.259967], [1.87827, 1.248265, 13.559512], [4.023687, 6.909963, 13.363104], [1.950086, 3.860178, 12.871107], [4.04327, 2.370179, 12.535348], [1.924045, 6.385287, 11.914637], [4.054359, 4.883188, 11.655317], [1.900618, 1.829787, 11.041167], [4.044274, 0.28231, 10.767858], [1.917363, 4.36034, 10.175889], [4.043736, 2.831645, 9.869103], [1.915415, 6.908673, 9.267821], [4.05904, 5.371524, 9.004094], [1.907659, 2.308508, 8.377328], [4.040761, 0.811359, 8.123085], [1.931284, 4.815239, 7.52755], [4.025264, 3.326993, 7.183275], [1.940361, 0.275361, 6.67933], [4.092371, 5.9407, 6.457815], [1.903651, 2.765211, 5.765684], [4.072601, 1.119618, 5.420248], [7.070632, 2.486279, 15.39015], [9.093448, 0.794769, 15.7302], [7.074723, 4.82232, 16.430546], [9.19173, 3.328484, 16.62521], [7.00469, 0.278676, 17.115706], [9.17378, 5.94295, 17.455476], [7.029905, 2.803154, 18.07269], [9.160528, 1.301068, 18.333883], [7.052121, 5.404652, 18.95297], [9.169735, 3.855827, 19.216062], [7.033001, 0.779761, 19.823571], [7.469707, 6.404657, 0.162587], [5.332347, 3.335731, 0.751952], [7.451265, 1.794241, 1.022175], [5.341825, 5.882364, 1.649912], [7.478588, 4.376428, 1.908222], [5.331122, 1.246665, 2.511647], [7.493892, 6.916825, 2.85238], [5.319078, 3.846343, 3.341646], [7.422722, 2.353848, 3.563449], [5.393402, 6.410282, 4.265859], [7.403793, 4.703545, 4.57433], [6.147586, 6.06568, 14.596382], [8.382854, 4.373831, 14.261319], [6.138866, 1.249351, 13.557994], [8.285409, 6.911984, 13.361606], [6.209868, 3.863131, 12.875108], [8.302013, 2.372145, 12.534081], [6.185519, 6.38615, 11.914689], [8.313913, 4.884208, 11.660935], [6.165598, 1.834169, 11.034889], [8.3066, 0.282053, 10.766718], [6.180324, 4.36737, 10.170599], [8.304877, 2.841914, 9.8665], [6.177034, 6.924456, 9.264815], [8.315345, 5.373903, 9.008419], [6.171443, 2.322909, 8.373573], [8.301083, 0.830023, 8.120915], [6.173714, 4.838281, 7.524709], [8.256955, 3.343535, 7.142401], [6.176738, 0.310702, 6.66168], [8.305485, 5.977749, 6.505612], [6.081641, 2.849365, 5.747581], [8.321385, 1.138335, 5.431951], [1.037276, 4.620105, 5.449269]]}}, {"cell": "Σ7(21-30) tilt boundary with one B", "site": "interstitial, 7 neighbours at 2.08–2.43 Å and the next at 2.84", "energy_from_the_grain_eV": -1.67, "k_mesh": [4, 5, 2], "energy_eV": -518524.5137252894, "stress_GPa": [[-3.2878, 0.2846, -0.6031], [0.2846, -2.2406, 0.7703], [-0.6031, 0.7703, -2.0516]], "total_site_moment_bohr_magnetons": 0.0, "start_made_by": "relaxation in the learned potential PET-OMat", "start_angstrom": {"symbols": ["Ru", "Ru", "Ru", "Ru", "Ru", "Ru", "Ru", "Ru", "Ru", "Ru", "Ru", "Ru", "Ru", "Ru", "Ru", "Ru", "Ru", "Ru", "Ru", "Ru", "Ru", "Ru", "Ru", "Ru", "Ru", "Ru", "Ru", "Ru", "Ru", "Ru", "Ru", "Ru", "Ru", "Ru", "Ru", "Ru", "Ru", "Ru", "Ru", "Ru", "Ru", "Ru", "Ru", "Ru", "Ru", "Ru", "Ru", "Ru", "Ru", "Ru", "Ru", "Ru", "Ru", "Ru", "Ru", "Ru", "Ru", "Ru", "Ru", "Ru", "Ru", "Ru", "Ru", "Ru", "Ru", "Ru", "Ru", "Ru", "Ru", "Ru", "Ru", "Ru", "Ru", "Ru", "Ru", "Ru", "Ru", "Ru", "Ru", "Ru", "Ru", "Ru", "Ru", "Ru", "Ru", "Ru", "Ru", "Ru", "B"], "cell": [[8.5232, 0.0, 0.0], [0.0, 7.153318, 0.0], [1.70464, 0.0, 19.963102]], "positions": [[2.778975, 2.487721, 15.388738], [4.813097, 0.792107, 15.712904], [2.793076, 4.825559, 16.425626], [4.904295, 3.334421, 16.620573], [2.713984, 0.288841, 17.107788], [4.884024, 5.952668, 17.450922], [2.73548, 2.813635, 18.064349], [4.866732, 1.31367, 18.318901], [2.75497, 5.415407, 18.944886], [4.878181, 3.870082, 19.2042], [2.735018, 0.796919, 19.811797], [3.172048, 6.431749, 0.143435], [1.028846, 3.356111, 0.742654], [3.155224, 1.818267, 1.003034], [1.040039, 5.908826, 1.637172], [3.172914, 4.410744, 1.872713], [1.017236, 1.27146, 2.501319], [3.18965, 6.973797, 2.855226], [0.986537, 3.876704, 3.332418], [3.106639, 2.420135, 3.512625], [1.059331, 6.443941, 4.239035], [3.064725, 4.854083, 4.475088], [1.87375, 6.039613, 14.592761], [4.118582, 4.343339, 14.25661], [1.888525, 1.20971, 13.558785], [4.023072, 6.871593, 13.358106], [1.952701, 3.82008, 12.875706], [4.049453, 2.326069, 12.539389], [1.932088, 6.340891, 11.910742], [4.064304, 4.834552, 11.65392], [1.909475, 1.784025, 11.040952], [4.054999, 0.240233, 10.77104], [1.930378, 4.314246, 10.167749], [4.056463, 2.770753, 9.903128], [1.932982, 6.871449, 9.261662], [4.075202, 5.318483, 9.001205], [1.925384, 2.256424, 8.379566], [4.055032, 0.730629, 8.099505], [1.931617, 4.796076, 7.519967], [4.044078, 3.296283, 7.272039], [1.94824, 0.230479, 6.650546], [4.111307, 5.848193, 6.457404], [1.88876, 2.820842, 5.766679], [4.058419, 1.059855, 5.394117], [7.042683, 2.488858, 15.388352], [9.07273, 0.790691, 15.714614], [7.056187, 4.826527, 16.426853], [9.164979, 3.333682, 16.624217], [6.97709, 0.288691, 17.111041], [9.146474, 5.951134, 17.452925], [7.000009, 2.813746, 18.064662], [9.128423, 1.311028, 18.325108], [7.017462, 5.41654, 18.94538], [9.136155, 3.868463, 19.212481], [6.999792, 0.799696, 19.814585], [7.43098, 6.42164, 0.152539], [5.296674, 3.354046, 0.758054], [7.414254, 1.809105, 1.021211], [5.298229, 5.907716, 1.64442], [7.431049, 4.39885, 1.900229], [5.297684, 1.274751, 2.511694], [7.446746, 6.928315, 2.845851], [5.296348, 3.880163, 3.357247], [7.415605, 2.373046, 3.570992], [5.377986, 6.404143, 4.24627], [7.410584, 4.729853, 4.601306], [6.136207, 6.038007, 14.592572], [8.380581, 4.34416, 14.256219], [6.153538, 1.208051, 13.559587], [8.284698, 6.871934, 13.355304], [6.216776, 3.819512, 12.875619], [8.311152, 2.328462, 12.536462], [6.193123, 6.339493, 11.909812], [8.32599, 4.836402, 11.652236], [6.181158, 1.781862, 11.043404], [8.315725, 0.23771, 10.765568], [6.197843, 4.310715, 10.16914], [8.317776, 2.786042, 9.867282], [6.192588, 6.867311, 9.259613], [8.335218, 5.331738, 8.99989], [6.191235, 2.255602, 8.381125], [8.312672, 0.759061, 8.108001], [6.21368, 4.785443, 7.515264], [8.31625, 3.300993, 7.178115], [6.200885, 0.227376, 6.648589], [8.36229, 5.907689, 6.452381], [6.158191, 2.760273, 5.77957], [8.355428, 1.132001, 5.433388], [4.198661, 3.247877, 5.190245]]}, "relaxed_by_dft_angstrom": {"symbols": ["Ru", "Ru", "Ru", "Ru", "Ru", "Ru", "Ru", "Ru", "Ru", "Ru", "Ru", "Ru", "Ru", "Ru", "Ru", "Ru", "Ru", "Ru", "Ru", "Ru", "Ru", "Ru", "Ru", "Ru", "Ru", "Ru", "Ru", "Ru", "Ru", "Ru", "Ru", "Ru", "Ru", "Ru", "Ru", "Ru", "Ru", "Ru", "Ru", "Ru", "Ru", "Ru", "Ru", "Ru", "Ru", "Ru", "Ru", "Ru", "Ru", "Ru", "Ru", "Ru", "Ru", "Ru", "Ru", "Ru", "Ru", "Ru", "Ru", "Ru", "Ru", "Ru", "Ru", "Ru", "Ru", "Ru", "Ru", "Ru", "Ru", "Ru", "Ru", "Ru", "Ru", "Ru", "Ru", "Ru", "Ru", "Ru", "Ru", "Ru", "Ru", "Ru", "Ru", "Ru", "Ru", "Ru", "Ru", "Ru", "B"], "cell": [[8.5232, 0.0, 0.0], [0.0, 7.153318, 0.0], [1.70464, 0.0, 19.963102]], "positions": [[2.774745, 2.48809, 15.389867], [4.812643, 0.793904, 15.710433], [2.793178, 4.826465, 16.425929], [4.902772, 3.334788, 16.616486], [2.714799, 0.290858, 17.103271], [4.883218, 5.955161, 17.444145], [2.735706, 2.813741, 18.063887], [4.867719, 1.314207, 18.316748], [2.757688, 5.420615, 18.940299], [4.877658, 3.871672, 19.199437], [2.734679, 0.801337, 19.808465], [3.170857, 6.43521, 0.138534], [1.030835, 3.360834, 0.735272], [3.154129, 1.82305, 0.99554], [1.03871, 5.910933, 1.636808], [3.174529, 4.410496, 1.87053], [1.015347, 1.278563, 2.488742], [3.186024, 6.979508, 2.841228], [0.995828, 3.87869, 3.332764], [3.110082, 2.418741, 3.515905], [1.055049, 6.462658, 4.233586], [3.064969, 4.870915, 4.462268], [1.874807, 6.035897, 14.590649], [4.121277, 4.340282, 14.255847], [1.891023, 1.20406, 13.560297], [4.024596, 6.867364, 13.35933], [1.951461, 3.819319, 12.87791], [4.050457, 2.324307, 12.542466], [1.933135, 6.335587, 11.911199], [4.062127, 4.831595, 11.652493], [1.907355, 1.778805, 11.04617], [4.057932, 0.234413, 10.772402], [1.929613, 4.308079, 10.169746], [4.055635, 2.765214, 9.912518], [1.933092, 6.865317, 9.266566], [4.073834, 5.314383, 9.007492], [1.920079, 2.251263, 8.388607], [4.055575, 0.723946, 8.107485], [1.929722, 4.785656, 7.529384], [4.041677, 3.275635, 7.287084], [1.941556, 0.230555, 6.654063], [4.113508, 5.840056, 6.455969], [1.886676, 2.813852, 5.761145], [4.049122, 1.067566, 5.413555], [7.036112, 2.490336, 15.39177], [9.070844, 0.790722, 15.711826], [7.05848, 4.829038, 16.428436], [9.162557, 3.331749, 16.619999], [6.977414, 0.291194, 17.108227], [9.14636, 5.953921, 17.44704], [6.999871, 2.815153, 18.066619], [9.128203, 1.311434, 18.322301], [7.018228, 5.420017, 18.94403], [9.138428, 3.87085, 19.20863], [7.000914, 0.801752, 19.813424], [7.434606, 6.423008, 0.149685], [5.299605, 3.358989, 0.747674], [7.414685, 1.816023, 1.014284], [5.295143, 5.908451, 1.637844], [7.43484, 4.402375, 1.893452], [5.299497, 1.275207, 2.492192], [7.446431, 6.933818, 2.835241], [5.303487, 3.878069, 3.365327], [7.416312, 2.375858, 3.570352], [5.375284, 6.433538, 4.237928], [7.415671, 4.73733, 4.590115], [6.137823, 6.033919, 14.591396], [8.381789, 4.340879, 14.255675], [6.157081, 1.202548, 13.561091], [8.286087, 6.867636, 13.355765], [6.216316, 3.818932, 12.877837], [8.312006, 2.326677, 12.540463], [6.193221, 6.334985, 11.90985], [8.323888, 4.835161, 11.652532], [6.180459, 1.776362, 11.048814], [8.318805, 0.233542, 10.765417], [6.197249, 4.305691, 10.170978], [8.317984, 2.780513, 9.871192], [6.194927, 6.861631, 9.266394], [8.333826, 5.32751, 9.007328], [6.190489, 2.250644, 8.389828], [8.315093, 0.75225, 8.113864], [6.216006, 4.777865, 7.524386], [8.31578, 3.293323, 7.187147], [6.196931, 0.221091, 6.653541], [8.37247, 5.895488, 6.454701], [6.162666, 2.766582, 5.786829], [8.333008, 1.126438, 5.444416], [4.203322, 3.296976, 5.198034]]}}, {"cell": "clean (11-22) twin boundary", "k_mesh": [5, 5, 2], "energy_eV": -471251.61963105586, "stress_GPa": [[1.8758, 0.0, -0.0], [0.0, 1.0378, 0.0626], [-0.0, 0.0626, -0.0302]], "total_site_moment_bohr_magnetons": 0.0, "start_made_by": "relaxation in the learned potential PET-OMat", "start_angstrom": {"symbols": ["Ru", "Ru", "Ru", "Ru", "Ru", "Ru", "Ru", "Ru", "Ru", "Ru", "Ru", "Ru", "Ru", "Ru", "Ru", "Ru", "Ru", "Ru", "Ru", "Ru", "Ru", "Ru", "Ru", "Ru", "Ru", "Ru", "Ru", "Ru", "Ru", "Ru", "Ru", "Ru", "Ru", "Ru", "Ru", "Ru", "Ru", "Ru", "Ru", "Ru", "Ru", "Ru", "Ru", "Ru", "Ru", "Ru", "Ru", "Ru", "Ru", "Ru", "Ru", "Ru", "Ru", "Ru", "Ru", "Ru", "Ru", "Ru", "Ru", "Ru", "Ru", "Ru", "Ru", "Ru", "Ru", "Ru", "Ru", "Ru", "Ru", "Ru", "Ru", "Ru", "Ru", "Ru", "Ru", "Ru", "Ru", "Ru", "Ru", "Ru"], "cell": [[4.682946, 5.046903, -0.0], [-4.682946, 5.046903, -0.0], [0.0, -1.429956, 23.09771]], "positions": [[1.936356, 5.600171, 18.012226], [-1.932537, 3.076719, 18.012226], [-0.398132, -0.16113, 19.093845], [0.40195, 2.362321, 19.093845], [1.94678, 4.169196, 20.263036], [-1.942961, 1.645745, 20.263036], [-0.384989, 3.447389, 21.38852], [0.388808, 0.923937, 21.38852], [-2.73082, 2.715819, 22.542495], [2.734638, 5.239271, 22.542495], [-0.389347, 8.474634, 0.574299], [0.393165, 5.951182, 0.574299], [1.956483, 2.696162, 1.728274], [-1.952665, 5.219613, 1.728274], [-0.394693, 7.021257, 2.853759], [-4.284434, 4.497806, 2.853759], [-2.739604, 6.30468, 4.02295], [2.743423, 3.781229, 4.02295], [-0.405117, 5.590282, 5.104569], [0.408935, 8.113734, 5.104569], [-0.401537, 6.307587, 16.762403], [0.405355, 3.784136, 16.762403], [1.936608, 5.595296, 15.511534], [2.750156, 3.071845, 15.511534], [-0.398147, 4.881123, 14.43096], [0.401965, 2.357672, 14.43096], [1.9464, 4.161735, 13.259635], [-1.942581, 1.638284, 13.259635], [-0.386938, 3.440941, 12.138965], [0.390757, 5.964393, 12.138965], [1.954535, 2.702609, 10.977829], [2.73223, 5.22606, 10.977829], [-0.395073, 1.981815, 9.85716], [0.398891, 4.505266, 9.85716], [1.943326, 6.30933, 8.685835], [2.743438, 3.785878, 8.685835], [-0.404865, 5.595157, 7.605261], [0.408683, 3.071705, 7.605261], [1.939936, 4.882866, 6.354392], [-1.936118, 7.406317, 6.354392], [-2.74659, 5.600171, 18.012226], [2.750408, 3.076719, 18.012226], [-0.398132, 4.885773, 19.093845], [0.40195, 7.409224, 19.093845], [-2.736166, 4.169196, 20.263036], [-1.942961, 6.692647, 20.263036], [4.297956, 3.447389, 21.38852], [0.388808, 5.97084, 21.38852], [1.952126, 2.715819, 22.542495], [-1.948308, 5.239271, 22.542495], [-0.389347, 3.427731, 0.574299], [0.393165, 0.904279, 0.574299], [1.956483, 7.743064, 1.728274], [2.730281, 5.219613, 1.728274], [-0.394693, 1.974354, 2.853759], [0.398511, 4.497806, 2.853759], [1.943341, 6.30468, 4.02295], [-1.939523, 3.781229, 4.02295], [-0.405117, 0.54338, 5.104569], [0.408935, 3.066831, 5.104569], [-0.401537, 1.260684, 16.762403], [-4.277591, 3.784136, 16.762403], [-2.746338, 5.595296, 15.511534], [-1.93279, 3.071845, 15.511534], [-0.398147, -0.16578, 14.43096], [0.401965, 7.404574, 14.43096], [-2.736546, 4.161735, 13.259635], [-1.942581, 6.685187, 13.259635], [-0.386938, 8.487844, 12.138965], [0.390757, 0.91749, 12.138965], [-2.728411, 2.702609, 10.977829], [-1.950716, 5.22606, 10.977829], [-0.395073, 7.028718, 9.85716], [-4.284054, 4.505266, 9.85716], [-2.73962, 6.30933, 8.685835], [-1.939508, 3.785878, 8.685835], [-0.404865, 0.548254, 7.605261], [0.408683, 8.118608, 7.605261], [-2.743009, 4.882866, 6.354392], [-1.936118, 2.359414, 6.354392]]}, "relaxed_by_dft_angstrom": {"symbols": ["Ru", "Ru", "Ru", "Ru", "Ru", "Ru", "Ru", "Ru", "Ru", "Ru", "Ru", "Ru", "Ru", "Ru", "Ru", "Ru", "Ru", "Ru", "Ru", "Ru", "Ru", "Ru", "Ru", "Ru", "Ru", "Ru", "Ru", "Ru", "Ru", "Ru", "Ru", "Ru", "Ru", "Ru", "Ru", "Ru", "Ru", "Ru", "Ru", "Ru", "Ru", "Ru", "Ru", "Ru", "Ru", "Ru", "Ru", "Ru", "Ru", "Ru", "Ru", "Ru", "Ru", "Ru", "Ru", "Ru", "Ru", "Ru", "Ru", "Ru", "Ru", "Ru", "Ru", "Ru", "Ru", "Ru", "Ru", "Ru", "Ru", "Ru", "Ru", "Ru", "Ru", "Ru", "Ru", "Ru", "Ru", "Ru", "Ru", "Ru"], "cell": [[4.682946, 5.046903, 0.0], [-4.682946, 5.046903, 0.0], [0.0, -1.429956, 23.09771]], "positions": [[1.939258, 5.599033, 18.01309], [-1.93544, 3.075581, 18.01309], [-0.406529, -0.155664, 19.085657], [0.410347, 2.367787, 19.085657], [1.948109, 4.169616, 20.267463], [-1.94429, 1.646165, 20.267463], [-0.388038, 3.449269, 21.385978], [0.391856, 0.925818, 21.385978], [-2.73107, 2.711311, 22.546359], [2.734889, 5.234763, 22.546359], [-0.389597, 8.479142, 0.570435], [0.393416, 5.95569, 0.570435], [1.953435, 2.694281, 1.730817], [-1.949617, 5.217732, 1.730817], [-0.393364, 7.020837, 2.849332], [-4.285763, 4.497385, 2.849332], [-2.748002, 6.299214, 4.031138], [2.75182, 3.775763, 4.031138], [-0.402215, 5.59142, 5.103704], [0.406033, 8.114872, 5.103704], [-0.407131, 6.328487, 16.761617], [0.41095, 3.805036, 16.761617], [1.941139, 5.592477, 15.512982], [2.745625, 3.069026, 15.512982], [-0.407214, 4.881771, 14.439165], [0.411032, 2.35832, 14.439165], [1.949992, 4.158378, 13.253565], [-1.946174, 1.634926, 13.253565], [-0.389799, 3.446224, 12.144681], [0.393618, 5.969675, 12.144681], [1.951674, 2.697327, 10.972114], [2.735091, 5.220778, 10.972114], [-0.391481, 1.985172, 9.86323], [0.395299, 4.508624, 9.86323], [1.934259, 6.308682, 8.67763], [2.752505, 3.78523, 8.67763], [-0.400334, 5.597976, 7.603812], [0.404152, 3.074524, 7.603812], [1.934342, 4.861966, 6.355178], [-1.930523, 7.385417, 6.355178], [-2.743688, 5.599033, 18.01309], [2.747506, 3.075581, 18.01309], [-0.406529, 4.891239, 19.085657], [0.410347, 7.41469, 19.085657], [-2.734837, 4.169616, 20.267463], [-1.94429, 6.693068, 20.267463], [4.294908, 3.449269, 21.385978], [0.391856, 5.972721, 21.385978], [1.951876, 2.711311, 22.546359], [-1.948057, 5.234763, 22.546359], [-0.389597, 3.432239, 0.570435], [0.393416, 0.908787, 0.570435], [1.953435, 7.741184, 1.730817], [2.733329, 5.217732, 1.730817], [-0.393364, 1.973934, 2.849332], [0.397183, 4.497385, 2.849332], [1.934944, 6.299214, 4.031138], [-1.931126, 3.775763, 4.031138], [-0.402215, 0.544517, 5.103704], [0.406033, 3.067969, 5.103704], [-0.407131, 1.281584, 16.761617], [-4.271996, 3.805036, 16.761617], [-2.741807, 5.592477, 15.512982], [-1.937321, 3.069026, 15.512982], [-0.407214, -0.165132, 14.439165], [0.411032, 7.405223, 14.439165], [-2.732954, 4.158378, 13.253565], [-1.946174, 6.681829, 13.253565], [-0.389799, 8.493127, 12.144681], [0.393618, 0.922772, 12.144681], [-2.731272, 2.697327, 10.972114], [-1.947855, 5.220778, 10.972114], [-0.391481, 7.032075, 9.86323], [-4.287647, 4.508624, 9.86323], [-2.748687, 6.308682, 8.67763], [-1.930441, 3.78523, 8.67763], [-0.400334, 0.551073, 7.603812], [0.404152, 8.121427, 7.603812], [-2.748604, 4.861966, 6.355178], [-1.930523, 2.338514, 6.355178]]}}, {"cell": "(11-22) twin boundary with one B", "site": "interstitial, 6 neighbours at 2.08–2.12 Å and the next at 2.59", "energy_from_the_grain_eV": -1.549, "k_mesh": [5, 5, 2], "energy_eV": -471408.69213078765, "stress_GPa": [[0.3689, -0.0001, -0.0123], [-0.0001, -0.8336, 0.0846], [-0.0123, 0.0846, -1.8611]], "total_site_moment_bohr_magnetons": 0.0, "start_made_by": "relaxation in the learned potential PET-OMat", "start_angstrom": {"symbols": ["Ru", "Ru", "Ru", "Ru", "Ru", "Ru", "Ru", "Ru", "Ru", "Ru", "Ru", "Ru", "Ru", "Ru", "Ru", "Ru", "Ru", "Ru", "Ru", "Ru", "Ru", "Ru", "Ru", "Ru", "Ru", "Ru", "Ru", "Ru", "Ru", "Ru", "Ru", "Ru", "Ru", "Ru", "Ru", "Ru", "Ru", "Ru", "Ru", "Ru", "Ru", "Ru", "Ru", "Ru", "Ru", "Ru", "Ru", "Ru", "Ru", "Ru", "Ru", "Ru", "Ru", "Ru", "Ru", "Ru", "Ru", "Ru", "Ru", "Ru", "Ru", "Ru", "Ru", "Ru", "Ru", "Ru", "Ru", "Ru", "Ru", "Ru", "Ru", "Ru", "Ru", "Ru", "Ru", "Ru", "Ru", "Ru", "Ru", "Ru", "B"], "cell": [[4.682946, 5.046903, 0.0], [-4.682946, 5.046903, 0.0], [0.0, -1.429956, 23.09771]], "positions": [[1.941634, 5.59987, 18.010693], [-1.932211, 3.076907, 18.010231], [-0.403957, -0.154354, 19.079862], [0.413, 2.36846, 19.078912], [1.950359, 4.170291, 20.258777], [-1.941636, 1.647276, 20.258506], [-0.386368, 3.450682, 21.372991], [0.393921, 0.92758, 21.372794], [-2.728955, 2.711624, 22.531772], [2.737934, 5.234857, 22.530981], [-0.387107, 8.480165, 0.551723], [0.39437, 5.95655, 0.550429], [1.955662, 2.694078, 1.715278], [-1.949409, 5.215031, 1.712118], [-0.386873, 7.019939, 2.823882], [-4.286751, 4.498516, 2.817223], [-2.762932, 6.298234, 4.010282], [2.741171, 3.760516, 4.001931], [-0.417923, 5.590744, 5.081961], [0.437486, 8.107014, 5.036554], [-0.404184, 6.329118, 16.762151], [0.413929, 3.805068, 16.761932], [1.944579, 5.592111, 15.515702], [2.748782, 3.068888, 15.515582], [-0.404598, 4.882636, 14.446358], [0.413592, 2.358669, 14.447712], [1.952516, 4.157956, 13.261805], [-1.942062, 1.633965, 13.262819], [-0.385596, 3.449798, 12.157742], [0.395557, 5.970042, 12.159509], [1.955364, 2.696618, 10.98147], [2.738953, 5.217444, 10.985328], [-0.39152, 1.996495, 9.893753], [0.401346, 4.512089, 9.876093], [1.94557, 6.284622, 8.704852], [2.743888, 3.769668, 8.699662], [-0.415366, 5.597508, 7.619593], [0.38804, 3.088159, 7.6168], [1.883235, 4.89606, 6.350481], [-2.016906, 7.342005, 6.3515], [-2.741296, 5.599931, 18.010713], [2.750859, 3.076668, 18.010057], [-0.403895, 4.892769, 19.080114], [0.413056, 7.41551, 19.078796], [-2.732663, 4.170593, 20.259067], [-1.941364, 6.694095, 20.258801], [4.297161, 3.450567, 21.373543], [0.394353, 5.973828, 21.373838], [1.953581, 2.711756, 22.531837], [-1.945814, 5.235082, 22.533408], [-0.386514, 3.436119, 0.551716], [0.396561, 0.910701, 0.549222], [1.953743, 7.738745, 1.709862], [2.735319, 5.215258, 1.712022], [-0.395055, 1.984757, 2.812504], [0.401959, 4.501578, 2.831123], [1.944607, 6.27628, 3.99761], [-1.940138, 3.772759, 4.017044], [-0.381837, 0.592925, 5.049398], [0.38801, 3.080629, 5.08487], [-0.404349, 1.282193, 16.762454], [-4.269152, 3.80526, 16.762052], [-2.738519, 5.592558, 15.515601], [-1.934536, 3.06916, 15.516146], [-0.403976, -0.164225, 14.445544], [0.414031, 7.404917, 14.446389], [-2.730002, 4.15793, 13.26205], [-1.943097, 6.680946, 13.26047], [-0.386269, 8.493797, 12.157731], [0.397537, 0.924028, 12.160063], [-2.72943, 2.694221, 10.98677], [-1.946225, 5.217106, 10.985158], [-0.384038, 7.030756, 9.883578], [-4.287117, 4.509581, 9.890297], [-2.762022, 6.307446, 8.69203], [-1.937302, 3.781395, 8.685283], [-0.378342, 0.600313, 7.651843], [0.439105, 8.112991, 7.668377], [-2.74314, 4.836029, 6.351389], [-1.948666, 2.350027, 6.352195], [3.808847, 4.052209, 6.355092]]}, "relaxed_by_dft_angstrom": {"symbols": ["Ru", "Ru", "Ru", "Ru", "Ru", "Ru", "Ru", "Ru", "Ru", "Ru", "Ru", "Ru", "Ru", "Ru", "Ru", "Ru", "Ru", "Ru", "Ru", "Ru", "Ru", "Ru", "Ru", "Ru", "Ru", "Ru", "Ru", "Ru", "Ru", "Ru", "Ru", "Ru", "Ru", "Ru", "Ru", "Ru", "Ru", "Ru", "Ru", "Ru", "Ru", "Ru", "Ru", "Ru", "Ru", "Ru", "Ru", "Ru", "Ru", "Ru", "Ru", "Ru", "Ru", "Ru", "Ru", "Ru", "Ru", "Ru", "Ru", "Ru", "Ru", "Ru", "Ru", "Ru", "Ru", "Ru", "Ru", "Ru", "Ru", "Ru", "Ru", "Ru", "Ru", "Ru", "Ru", "Ru", "Ru", "Ru", "Ru", "Ru", "B"], "cell": [[4.682946, 5.046903, 0.0], [-4.682946, 5.046903, 0.0], [0.0, -1.429956, 23.09771]], "positions": [[1.941666, 5.600087, 18.009076], [-1.933174, 3.076987, 18.009699], [-0.404213, -0.154925, 19.079235], [0.412532, 2.36785, 19.079643], [1.951055, 4.168451, 20.256421], [-1.942316, 1.645879, 20.256986], [-0.38608, 3.450168, 21.372036], [0.394232, 0.926814, 21.370207], [-2.728762, 2.709722, 22.52738], [2.739393, 5.233591, 22.528711], [-0.387439, 8.477019, 0.546996], [0.395158, 5.954737, 0.548164], [1.955718, 2.692946, 1.711411], [-1.952088, 5.215946, 1.707638], [-0.387345, 7.016377, 2.818944], [-4.287638, 4.494947, 2.814813], [-2.761619, 6.30439, 4.002333], [2.740806, 3.759346, 4.000289], [-0.425438, 5.582173, 5.081452], [0.44673, 8.095577, 5.038408], [-0.403008, 6.328499, 16.763034], [0.41313, 3.805183, 16.761969], [1.945092, 5.593075, 15.51749], [2.749705, 3.070952, 15.516624], [-0.404101, 4.883147, 14.447335], [0.41458, 2.359937, 14.44849], [1.952703, 4.159651, 13.263727], [-1.941246, 1.634209, 13.264692], [-0.386172, 3.449152, 12.15684], [0.396232, 5.968331, 12.161365], [1.955343, 2.696183, 10.986843], [2.737988, 5.218346, 10.990152], [-0.392592, 1.9945, 9.895065], [0.401651, 4.51359, 9.875836], [1.948702, 6.280065, 8.71469], [2.742985, 3.768173, 8.701727], [-0.421404, 5.589661, 7.621027], [0.390479, 3.087138, 7.613983], [1.887476, 4.923913, 6.35083], [-2.025594, 7.354697, 6.351632], [-2.741108, 5.599469, 18.009037], [2.750677, 3.076264, 18.00946], [-0.403834, 4.891049, 19.079398], [0.412863, 7.414801, 19.0791], [-2.732147, 4.170365, 20.258352], [-1.941748, 6.692886, 20.257708], [4.297733, 3.451372, 21.373212], [0.393946, 5.973559, 21.372481], [1.953209, 2.712553, 22.530236], [-1.946146, 5.235475, 22.530731], [-0.387407, 3.435511, 0.552313], [0.399604, 0.909052, 0.549105], [1.954805, 7.738713, 1.706027], [2.734557, 5.214864, 1.707803], [-0.396065, 1.983473, 2.811332], [0.401688, 4.503402, 2.831401], [1.948376, 6.272379, 3.988905], [-1.942958, 3.776613, 4.011745], [-0.383606, 0.59573, 5.048176], [0.391047, 3.079825, 5.087305], [-0.40291, 1.282303, 16.762627], [-4.270413, 3.805297, 16.762603], [-2.739025, 5.595255, 15.516762], [-1.934383, 3.070088, 15.517068], [-0.404482, -0.161776, 14.444919], [0.414562, 7.407503, 14.446311], [-2.728591, 4.157142, 13.266439], [-1.942963, 6.682633, 13.263534], [-0.385644, 8.490627, 12.162156], [0.400784, 0.922805, 12.160087], [-2.728746, 2.695275, 10.992149], [-1.948712, 5.219465, 10.990115], [-0.384265, 7.027265, 9.888827], [-4.287902, 4.506384, 9.892593], [-2.762568, 6.313483, 8.700976], [-1.940352, 3.785826, 8.690826], [-0.380231, 0.601454, 7.654238], [0.447398, 8.101261, 7.666775], [-2.741621, 4.841896, 6.351656], [-1.951136, 2.3598, 6.352306], [3.805091, 4.044263, 6.35381]]}}, {"cell": "clean Σ7(0001) twist boundary", "k_mesh": [5, 5, 1], "energy_eV": -494812.4085025816, "stress_GPa": [[0.6578, 0.0154, 0.0758], [0.0154, 0.58, 0.4806], [0.0758, 0.4806, -0.583]], "total_site_moment_bohr_magnetons": 0.0, "start_made_by": "relaxation in the learned potential PET-OMat", "start_angstrom": {"symbols": ["Ru", "Ru", "Ru", "Ru", "Ru", "Ru", "Ru", "Ru", "Ru", "Ru", "Ru", "Ru", "Ru", "Ru", "Ru", "Ru", "Ru", "Ru", "Ru", "Ru", "Ru", "Ru", "Ru", "Ru", "Ru", "Ru", "Ru", "Ru", "Ru", "Ru", "Ru", "Ru", "Ru", "Ru", "Ru", "Ru", "Ru", "Ru", "Ru", "Ru", "Ru", "Ru", "Ru", "Ru", "Ru", "Ru", "Ru", "Ru", "Ru", "Ru", "Ru", "Ru", "Ru", "Ru", "Ru", "Ru", "Ru", "Ru", "Ru", "Ru", "Ru", "Ru", "Ru", "Ru", "Ru", "Ru", "Ru", "Ru", "Ru", "Ru", "Ru", "Ru", "Ru", "Ru", "Ru", "Ru", "Ru", "Ru", "Ru", "Ru", "Ru", "Ru", "Ru", "Ru"], "cell": [[6.75925, 2.341473, 0.0], [1.35185, 7.024419, 0.0], [0.225308, 2.809767, 25.827049]], "positions": [[0.902868, 3.211576, 22.634739], [6.273424, 4.771866, 20.570507], [2.272997, 5.568204, 22.641307], [0.995891, 4.755861, 20.528429], [3.634771, 7.895809, 22.659712], [2.262351, 7.191777, 20.583], [4.953037, 10.230827, 22.644286], [3.587868, 9.466134, 20.482817], [4.951775, 5.563034, 22.679891], [3.578474, 4.743721, 20.551294], [6.321469, 7.865378, 22.657082], [4.992962, 7.099325, 20.512741], [7.659033, 10.244788, 22.645814], [6.302421, 9.418321, 20.603267], [0.686711, 0.401295, 1.081702], [7.665914, 11.79725, 24.779835], [2.037118, 2.747386, 1.080806], [0.915997, 4.772589, 24.774962], [3.38613, 5.085299, 1.077103], [2.259016, 7.119687, 24.779676], [4.741876, 7.427949, 1.081066], [3.609691, 9.457248, 24.762253], [4.742724, 2.742212, 1.099537], [3.611227, 4.769961, 24.778631], [6.094287, 5.078427, 1.082655], [4.96678, 7.113478, 24.78574], [7.437415, 7.425723, 1.085965], [6.316775, 9.451075, 24.780367], [2.073836, 7.429092, 5.292091], [7.447708, 8.988986, 3.225661], [2.058842, 2.777042, 5.256673], [0.695641, 1.953935, 3.215358], [3.355308, 5.101786, 5.345286], [2.030174, 4.332796, 3.208727], [4.771797, 7.448068, 5.310386], [3.399852, 6.637977, 3.18046], [4.764372, 2.740607, 5.386003], [3.401707, 1.964692, 3.215275], [6.095573, 5.000514, 5.281654], [4.718445, 4.304192, 3.206577], [7.356886, 7.44464, 5.325313], [6.078654, 6.628881, 3.219114], [1.527866, 5.028132, 16.110754], [6.664718, 7.181141, 18.223745], [4.035603, 4.066397, 16.116173], [2.498455, 3.848061, 18.25843], [7.931295, 10.066205, 16.132493], [6.378504, 9.893301, 18.171444], [3.668701, 6.715937, 16.137154], [2.118374, 6.446765, 18.192878], [6.184978, 5.710265, 16.138042], [4.672639, 5.524188, 18.300774], [3.288831, 9.412189, 16.096887], [0.430285, 2.116533, 18.216664], [5.777623, 8.407314, 16.131516], [4.251338, 8.155354, 18.227038], [1.547048, 5.052375, 11.862162], [6.749485, 7.171768, 13.999498], [4.0543, 4.053639, 11.860983], [2.508498, 3.827598, 13.985798], [7.913766, 10.072383, 11.869683], [6.371462, 9.851587, 13.999765], [3.662779, 6.722991, 11.852136], [2.12053, 6.497933, 13.99763], [6.176185, 5.726581, 11.863688], [4.634583, 5.501326, 14.008517], [1.924368, 2.37216, 11.861516], [0.383234, 2.151433, 13.992624], [5.788143, 8.395804, 11.874574], [4.242523, 8.169536, 14.001038], [1.635983, 5.043784, 7.643166], [6.769664, 7.19568, 9.746989], [4.04586, 4.058929, 7.639888], [2.518893, 3.815795, 9.731402], [7.87046, 10.105978, 7.635613], [5.010824, 2.811502, 9.765272], [3.630803, 6.701983, 7.554616], [2.112703, 6.516207, 9.725546], [6.170389, 5.782035, 7.66414], [4.627182, 5.50647, 9.725727], [1.912656, 2.330351, 7.690208], [0.361871, 2.15711, 9.729363], [5.796156, 8.373907, 7.608014], [4.259148, 8.157594, 9.742872]]}, "relaxed_by_dft_angstrom": {"symbols": ["Ru", "Ru", "Ru", "Ru", "Ru", "Ru", "Ru", "Ru", "Ru", "Ru", "Ru", "Ru", "Ru", "Ru", "Ru", "Ru", "Ru", "Ru", "Ru", "Ru", "Ru", "Ru", "Ru", "Ru", "Ru", "Ru", "Ru", "Ru", "Ru", "Ru", "Ru", "Ru", "Ru", "Ru", "Ru", "Ru", "Ru", "Ru", "Ru", "Ru", "Ru", "Ru", "Ru", "Ru", "Ru", "Ru", "Ru", "Ru", "Ru", "Ru", "Ru", "Ru", "Ru", "Ru", "Ru", "Ru", "Ru", "Ru", "Ru", "Ru", "Ru", "Ru", "Ru", "Ru", "Ru", "Ru", "Ru", "Ru", "Ru", "Ru", "Ru", "Ru", "Ru", "Ru", "Ru", "Ru", "Ru", "Ru", "Ru", "Ru", "Ru", "Ru", "Ru", "Ru"], "cell": [[6.75925, 2.341473, 0.0], [1.35185, 7.024419, 0.0], [0.225308, 2.809767, 25.827049]], "positions": [[0.908792, 3.205476, 22.630252], [6.289533, 4.764894, 20.567296], [2.272858, 5.557547, 22.635755], [0.986373, 4.737231, 20.539075], [3.629604, 7.889319, 22.662644], [2.272736, 7.161603, 20.574546], [4.957556, 10.221301, 22.638516], [3.597254, 9.46409, 20.501941], [4.958827, 5.553173, 22.67764], [3.583399, 4.739599, 20.54551], [6.322589, 7.866634, 22.65319], [4.987436, 7.086538, 20.51908], [7.662405, 10.235023, 22.640287], [6.300674, 9.409823, 20.586335], [0.688528, 0.401273, 1.095444], [7.66629, 11.79822, 24.766783], [2.039298, 2.750667, 1.087625], [0.918363, 4.769259, 24.771678], [3.388663, 5.08893, 1.098839], [2.262864, 7.117142, 24.771539], [4.740085, 7.43395, 1.097937], [3.609862, 9.453592, 24.751876], [4.745325, 2.746498, 1.110454], [3.615456, 4.765013, 24.762643], [6.093595, 5.081548, 1.091955], [4.967098, 7.110065, 24.763826], [7.437149, 7.429977, 1.088748], [6.317033, 9.448626, 24.774463], [2.062757, 7.436791, 5.297872], [7.445714, 8.995305, 3.231039], [2.064392, 2.788939, 5.275507], [0.695929, 1.963811, 3.220875], [3.366294, 5.114991, 5.339251], [2.032436, 4.332841, 3.21257], [4.76922, 7.453279, 5.315918], [3.395908, 6.647746, 3.182224], [4.759841, 2.743291, 5.36512], [3.399234, 1.97564, 3.221279], [6.088373, 5.031912, 5.288662], [4.727035, 4.310366, 3.203161], [7.369325, 7.462649, 5.316503], [6.082201, 6.64078, 3.224191], [1.530126, 5.043136, 16.115482], [6.673588, 7.184978, 18.225622], [4.039669, 4.070057, 16.118487], [2.489797, 3.851593, 18.252466], [7.925754, 10.073951, 16.134712], [6.375124, 9.906801, 18.189666], [3.66809, 6.725406, 16.140739], [2.125283, 6.468551, 18.201953], [6.18271, 5.722132, 16.143165], [4.661313, 5.544233, 18.273199], [3.285354, 9.416169, 16.100107], [0.416734, 2.141605, 18.21412], [5.780229, 8.416187, 16.133762], [4.257736, 8.169572, 18.232619], [1.549224, 5.049625, 11.85374], [6.744457, 7.173854, 14.006943], [4.054473, 4.050647, 11.844917], [2.507241, 3.82872, 14.003605], [7.910844, 10.067573, 11.860994], [6.368734, 9.854477, 14.011397], [3.661501, 6.720672, 11.840802], [2.120823, 6.497823, 14.005657], [6.172593, 5.725614, 11.855891], [4.633011, 5.502563, 14.019895], [1.923936, 2.368489, 11.849815], [0.383732, 2.155296, 13.99988], [5.786143, 8.393932, 11.855855], [4.23963, 8.171379, 14.016644], [1.622238, 5.03875, 7.640122], [6.764555, 7.179211, 9.741753], [4.036976, 4.044691, 7.632622], [2.513121, 3.805672, 9.728886], [7.878681, 10.081303, 7.640669], [5.010843, 2.807336, 9.762901], [3.637635, 6.68282, 7.584277], [2.112224, 6.502581, 9.719521], [6.159208, 5.759993, 7.656279], [4.624528, 5.495915, 9.721134], [1.912095, 2.314523, 7.671173], [0.364678, 2.149043, 9.725783], [5.803502, 8.370088, 7.613211], [4.252063, 8.153317, 9.739669]]}}, {"cell": "Σ7(0001) twist boundary with one B", "site": "interstitial, 6 neighbours at 2.07–2.08 Å and the next at 3.29", "energy_from_the_grain_eV": -1.873, "k_mesh": [5, 5, 1], "energy_eV": -494969.7868570348, "stress_GPa": [[-1.0814, 0.0212, 0.1743], [0.0212, -1.212, 0.2399], [0.1743, 0.2399, -3.1287]], "total_site_moment_bohr_magnetons": 0.0, "start_made_by": "relaxation in the learned potential PET-OMat", "start_angstrom": {"symbols": ["Ru", "Ru", "Ru", "Ru", "Ru", "Ru", "Ru", "Ru", "Ru", "Ru", "Ru", "Ru", "Ru", "Ru", "Ru", "Ru", "Ru", "Ru", "Ru", "Ru", "Ru", "Ru", "Ru", "Ru", "Ru", "Ru", "Ru", "Ru", "Ru", "Ru", "Ru", "Ru", "Ru", "Ru", "Ru", "Ru", "Ru", "Ru", "Ru", "Ru", "Ru", "Ru", "Ru", "Ru", "Ru", "Ru", "Ru", "Ru", "Ru", "Ru", "Ru", "Ru", "Ru", "Ru", "Ru", "Ru", "Ru", "Ru", "Ru", "Ru", "Ru", "Ru", "Ru", "Ru", "Ru", "Ru", "Ru", "Ru", "Ru", "Ru", "Ru", "Ru", "Ru", "Ru", "Ru", "Ru", "Ru", "Ru", "Ru", "Ru", "Ru", "Ru", "Ru", "Ru", "B"], "cell": [[6.75925, 2.341473, 0.0], [1.35185, 7.024419, 0.0], [0.225308, 2.809767, 25.827049]], "positions": [[1.037179, 3.133587, 22.67704], [6.422421, 4.769123, 20.659617], [2.388056, 5.453901, 22.676785], [1.085289, 4.646461, 20.548687], [3.75677, 7.822597, 22.714716], [2.478557, 6.985916, 20.657015], [5.080326, 10.142423, 22.67562], [3.733158, 9.44185, 20.553524], [5.06455, 5.479538, 22.710943], [3.682052, 4.645917, 20.532914], [6.437953, 7.78158, 22.70806], [5.079411, 7.021148, 20.53215], [7.791702, 10.145879, 22.686591], [6.37684, 9.298795, 20.646672], [0.803503, 0.319121, 1.125506], [7.784073, 11.716505, 24.802263], [2.162283, 2.669065, 1.116523], [1.037465, 4.687183, 24.811687], [3.507499, 5.007614, 1.131898], [2.385719, 7.033413, 24.80773], [4.859926, 7.350468, 1.119953], [3.729091, 9.375958, 24.798682], [4.86259, 2.668332, 1.137754], [3.735482, 4.682229, 24.796025], [6.213606, 4.999004, 1.124645], [5.08534, 7.028394, 24.798013], [7.558165, 7.346782, 1.112246], [6.43904, 9.367644, 24.808322], [2.139389, 7.35771, 5.323388], [7.554458, 8.915716, 3.246611], [2.209785, 2.698726, 5.290804], [0.819265, 1.88143, 3.241801], [3.477336, 5.05202, 5.319836], [2.150778, 4.243894, 3.242147], [4.879594, 7.34374, 5.35404], [3.512933, 6.580956, 3.203769], [4.871271, 2.697886, 5.384492], [3.523057, 1.879758, 3.232292], [6.226868, 4.93807, 5.3239], [4.853352, 4.233628, 3.238276], [7.509952, 7.365658, 5.289351], [6.194365, 6.556544, 3.230158], [1.412317, 5.123437, 16.080335], [6.573844, 7.259821, 18.250868], [3.914725, 4.165427, 16.078098], [2.377566, 3.916382, 18.25663], [7.78989, 10.164802, 16.097106], [6.159541, 9.963985, 18.14097], [3.552921, 6.815631, 16.109397], [2.035097, 6.526727, 18.132375], [6.055489, 5.829198, 16.111926], [4.532442, 5.666168, 18.223102], [3.187767, 9.497181, 16.078357], [0.307446, 2.3298, 18.121897], [5.663895, 8.489108, 16.108016], [4.167884, 8.215011, 18.252998], [1.42964, 5.138132, 11.839031], [6.626095, 7.263052, 13.981702], [3.934289, 4.134639, 11.831917], [2.386647, 3.914797, 13.983938], [7.793276, 10.155811, 11.851742], [6.246683, 9.940471, 13.988944], [3.545706, 6.807893, 11.825529], [2.000667, 6.58764, 13.983232], [6.053849, 5.816195, 11.838448], [4.514983, 5.59212, 13.986138], [1.803447, 2.458753, 11.835503], [0.266003, 2.244774, 13.980693], [5.666465, 8.481709, 11.833098], [4.122681, 8.256633, 13.989704], [1.497417, 5.144178, 7.663349], [6.646672, 7.261433, 9.718558], [3.926433, 4.089235, 7.645971], [2.393129, 3.892841, 9.723208], [7.782825, 10.163749, 7.61253], [4.907868, 2.897948, 9.757933], [3.558031, 6.7728, 7.590177], [1.998937, 6.599847, 9.727735], [6.014261, 5.87586, 7.619632], [4.50776, 5.573846, 9.712455], [1.775003, 2.415953, 7.668658], [0.236256, 2.236714, 9.728064], [5.666586, 8.453535, 7.642067], [4.120571, 8.244613, 9.722976], [7.79231, 10.154817, 19.393837]]}, "relaxed_by_dft_angstrom": {"symbols": ["Ru", "Ru", "Ru", "Ru", "Ru", "Ru", "Ru", "Ru", "Ru", "Ru", "Ru", "Ru", "Ru", "Ru", "Ru", "Ru", "Ru", "Ru", "Ru", "Ru", "Ru", "Ru", "Ru", "Ru", "Ru", "Ru", "Ru", "Ru", "Ru", "Ru", "Ru", "Ru", "Ru", "Ru", "Ru", "Ru", "Ru", "Ru", "Ru", "Ru", "Ru", "Ru", "Ru", "Ru", "Ru", "Ru", "Ru", "Ru", "Ru", "Ru", "Ru", "Ru", "Ru", "Ru", "Ru", "Ru", "Ru", "Ru", "Ru", "Ru", "Ru", "Ru", "Ru", "Ru", "Ru", "Ru", "Ru", "Ru", "Ru", "Ru", "Ru", "Ru", "Ru", "Ru", "Ru", "Ru", "Ru", "Ru", "Ru", "Ru", "Ru", "Ru", "Ru", "Ru", "B"], "cell": [[6.75925, 2.341473, 0.0], [1.35185, 7.024419, 0.0], [0.225308, 2.809767, 25.827049]], "positions": [[1.033315, 3.144512, 22.680296], [6.414044, 4.779113, 20.658646], [2.390676, 5.469242, 22.678119], [1.092003, 4.665311, 20.549624], [3.763973, 7.83041, 22.707983], [2.468191, 7.011884, 20.658432], [5.075536, 10.155024, 22.679752], [3.72635, 9.441547, 20.542773], [5.059823, 5.493687, 22.707468], [3.679158, 4.654732, 20.546008], [6.437944, 7.784526, 22.705864], [5.085608, 7.034493, 20.530797], [7.79069, 10.159911, 22.685028], [6.376659, 9.31452, 20.659352], [0.805055, 0.328115, 1.12458], [7.785996, 11.724436, 24.804478], [2.165529, 2.674681, 1.116477], [1.035869, 4.697558, 24.809126], [3.511456, 5.01408, 1.124392], [2.385697, 7.041976, 24.81158], [4.863503, 7.355759, 1.118428], [3.731071, 9.384096, 24.79849], [4.865763, 2.675426, 1.135879], [3.735885, 4.693128, 24.801464], [6.218466, 5.004597, 1.124318], [5.087366, 7.036667, 24.798493], [7.560604, 7.352837, 1.115351], [6.440607, 9.376978, 24.80785], [2.157436, 7.36686, 5.326064], [7.563243, 8.919345, 3.247831], [2.219035, 2.70186, 5.288664], [0.825945, 1.887046, 3.242315], [3.493655, 5.04642, 5.326559], [2.155673, 4.251608, 3.24337], [4.882567, 7.348532, 5.339986], [3.518786, 6.580456, 3.201985], [4.890844, 2.700038, 5.383242], [3.526729, 1.886697, 3.228556], [6.233158, 4.935091, 5.320932], [4.857052, 4.236919, 3.240825], [7.506314, 7.37401, 5.310921], [6.203918, 6.562535, 3.230355], [1.409541, 5.104298, 16.083126], [6.567178, 7.251343, 18.236296], [3.908656, 4.158225, 16.082104], [2.384733, 3.911274, 18.258428], [7.793751, 10.152537, 16.097784], [6.16063, 9.943208, 18.129121], [3.554074, 6.801715, 16.107928], [2.032433, 6.506976, 18.130575], [6.057681, 5.813391, 16.110372], [4.542101, 5.643997, 18.241919], [3.191093, 9.490573, 16.08294], [0.315927, 2.307562, 18.13138], [5.658874, 8.47787, 16.105974], [4.164419, 8.20436, 18.240467], [1.423689, 5.132574, 11.839057], [6.627449, 7.254665, 13.978957], [3.931326, 4.127105, 11.836492], [2.384799, 3.906307, 13.983157], [7.790924, 10.150013, 11.843082], [6.245446, 9.930896, 13.988356], [3.542439, 6.799888, 11.829338], [1.99873, 6.579802, 13.984797], [6.051368, 5.808999, 11.842206], [4.51324, 5.583012, 13.985281], [1.798224, 2.452482, 11.838461], [0.264103, 2.234083, 13.980194], [5.66187, 8.475774, 11.835923], [4.121259, 8.248824, 13.983327], [1.491315, 5.136535, 7.656827], [6.64185, 7.261281, 9.717989], [3.923755, 4.097871, 7.64516], [2.387545, 3.888936, 9.724938], [7.765422, 10.16934, 7.610867], [4.899614, 2.893236, 9.757717], [3.550825, 6.780599, 7.584147], [1.992408, 6.596296, 9.728642], [6.010466, 5.867617, 7.638955], [4.500173, 5.570803, 9.713912], [1.76465, 2.410424, 7.664174], [0.232949, 2.232635, 9.727945], [5.660363, 8.448581, 7.629417], [4.11717, 8.240373, 9.718112], [7.790107, 10.155884, 19.392794]]}}], "run_times": ["r²SCAN lattice constants in the DFT code (2 atoms): 54 s on 16 vCPUs (Intel Xeon).", "r²SCAN equation of state in the DFT code (2 atoms): 19 s on 16 vCPUs (AMD EPYC).", "vibrations with the learned potential PET-OMat (96 atoms): 56 s on 16 vCPUs (AMD EPYC).", "search for sites, and vibrations, with the learned potential PET-OMat, 4 runs (80 to 96 atoms): 90 to 194 s each on 16 vCPUs (AMD EPYC, Intel Xeon).", "r²SCAN relaxation, 9 runs (80 to 97 atoms): 39 to 458 s each on 16 vCPUs (AMD EPYC, Intel Xeon).", "search for the boundary's structure with the learned potential PET-OMat, 3 runs (80 to 88 atoms): 65 to 67 s each on 16 vCPUs (AMD EPYC)."]}